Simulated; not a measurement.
{"material": "P in Mo at 600 K", "family": "solutes at the grain boundaries of liners, plugs and other chip metals", "design": {"metal": "Mo", "solute": "P", "kelvin": 600}, "subject": "A solute's segregation to high-angle grain boundaries of a metal", "method": "The DFT code: r²SCAN with PAW at 420 eV and Gaussian smearing of 0.2 eV, extrapolated to none, with spin where the host is Co, and a starting spin on solutes that may keep one. One solute lies in a crystal of 96 to 128 atoms, or at one of three high-angle boundaries in a periodic bicrystal of 80 to 112. The learned potential PET-OMat (or PET-MAD, for Ti, and for O and F in Co, Mo and W) picks up to four sites at each, and DFT relaxes them. The boundaries' widths, the harmonic vibrations and the thermal expansion come from such a potential. White and Coghlan's isotherm combines the sites. Each energy is corrected, from DFT's stress, for the strain that the cell would release if the grain could swell or the boundary widen. The boundary's stiffness is the potential's.", "check_against_measurements": {"summary": "No usable free energy of one solute was found measured in any of these metals, so the checks are on others. On fourteen pairs in Cu, Ni, Al, Pt and Nb, the change between two solutes was 0.28 eV off, against 0.46 for predicting no change, and on ten in Fe it was 0.55 against 0.35, mostly since P and S were 1.1 and 0.7 eV too strong, with nearly every large change in the right direction. The measured values were about 0.6 of ours, so the error grows with the strength. Four pairs in hcp metals were checked, which is too few for a verdict. Ca and Y in Mg (−0.37 and −0.25 eV) were near the −0.32 and −0.27 that we derived from single boundaries' profiles (Mouhib 2024, whose own value from the peak is about −0.16, and Robson 2016). Co and Cr in Zr were too strong by 1.2 and 0.5 eV, against tracer diffusion's −0.07 and 0 (Corvalán Moya 2007), and the cause is unchecked. In an as-grown Ru film, which needn't be at equilibrium, one impurity that segregates in our calculation wasn't enriched at the boundaries (Wang and co-workers). Nothing checks the deepest site or the added volume, and the clean boundaries' energies, which the reports print, failed a check against hot metals, by threefold in W and Mo.", "properties": {"free energy of segregation to the boundaries": {"bar": "unchecked", "least_change_taken_as_resolved": "0.7 eV"}}, "failed": {"a clean boundary's energy": "an error in a change of 0.60 in the logarithm, against a bar of 0.30 and 0.50 for predicting no change"}}, "limits": "Three ordered boundaries stand for a polycrystal's. The sites fill independently, so solutes neither attract nor repel one another, beyond their own images 5 to 10 Å away. Whether the solute would dissolve or precipitate isn't tested. A site is set aside if the boundary rebuilds around it and stays so without the solute. In the small cell one grain can slide about 1 Å towards a solute. Such sites are kept, and their number is rough. A solute with no preference comes out near −0.05 eV, since the sites that are counted can make several monolayers. The boundaries in Ti, hcp Co and Au include twins or other boundaries of low energy, since some that are more general rebuild in the potential. r²SCAN in the DFT code gives hcp Co a fault of −75 mJ/m², against a measured 27 (Korner 1983), and magnetises Pd, which is held nonmagnetic here. The causes are unchecked. A solute with spin starts from one state in each cell, and no lower one is sought. In test cells of non-magnetic metals, of which only Cu's had a grain boundary, other starts lowered none by more than 0.13 eV, except Co in Au (0.7 eV). At the twist boundaries of Ti and hcp Co, the k-mesh lacks some of the cell's symmetry along its long axis, which the DFT code may warn of. The effect wasn't measured.", "values": [{"property": "volume that one dissolved atom adds", "value": -4.477, "unit": "Å³"}, {"property": "free energy of segregation to the boundaries", "value": -1.762, "unit": "eV"}, {"property": "segregation energy at the deepest site that was calculated", "value": -2.659, "unit": "eV"}], "free_energy_of_segregation_eV_by_kelvin": {"400": -1.785, "500": -1.774, "600": -1.762, "700": -1.751, "800": -1.739, "900": -1.728}, "report": "Mo is bcc here, with a = 3.151 Å and a bulk modulus of 271 GPa.\nIn the grain, P (in place of one Mo, 14 neighbours at 2.72–3.14 Å and the next at 4.45) changes the volume by -4.48 Å³, or -29% of one Mo atom's. The learned potential PET-OMat relaxed that cell, and r²SCAN relaxed it further.\nThe energy to move one P from the grain to each site, without vibrations, so that a negative one attracts it. The learned potential PET-OMat picked and first relaxed these sites, and r²SCAN in the DFT code relaxed them further wherever its forces asked for that. A site's number names a place in that clean boundary, and is the same for every solute in this metal. Its count can take in other sites that are nearly alike.\n  Σ3(111) tilt, clean 2.05 J/m² at 0 K:\n    -1.91 eV, counted as 5.8 sites/nm² (interstitial, 11 neighbours at 2.25–2.91 Å and the next at 3.89)\n    -1.80 eV, counted as 11.6 sites/nm² (in place of one Mo, 0.3 Å from site 1, with like sites only 2.45 Å apart, 10 neighbours at 2.40–3.10 Å and the next at 3.34)\n  Σ5(310) tilt, clean 1.83 J/m² at 0 K:\n    -1.72 eV, counted as 6.4 sites/nm² (interstitial, 8 neighbours at 2.34–2.53 Å and the next at 3.17)\n  Σ5(210) tilt, clean 2.24 J/m² at 0 K:\n    -2.66 eV, counted as 4.5 sites/nm² (interstitial, 10 neighbours at 2.40–3.17 Å and the next at 3.90), with an unstable mode in the potential\n    Sites set aside, since the metal stayed rebuilt in the potential once the solute was gone: 2.\nTo the three boundaries together, at 600 K and a quarter of a monolayer, the free energy of segregation is -1.76 eV. It would be -1.82 without the vibrations and thermal expansion, which are the learned potential's, on the structures that it relaxed.", "cells": [{"cell": "clean grain", "k_mesh": [6, 6, 6], "energy_eV": -635852.1504372944, "stress_GPa": [[0.0661, 0.0, -0.0], [0.0, 0.0661, 0.0], [-0.0, 0.0, 0.0661]], "total_site_moment_bohr_magnetons": 0.0, "start_made_by": "the ideal lattice", "start_angstrom": {"symbols": ["Mo", "Mo", "Mo", "Mo", "Mo", "Mo", "Mo", "Mo", "Mo", "Mo", "Mo", "Mo", "Mo", "Mo", "Mo", "Mo", "Mo", "Mo", "Mo", "Mo", "Mo", "Mo", "Mo", "Mo", "Mo", "Mo", "Mo", "Mo", "Mo", "Mo", "Mo", "Mo", "Mo", "Mo", "Mo", "Mo", "Mo", "Mo", "Mo", "Mo", "Mo", "Mo", "Mo", "Mo", "Mo", "Mo", "Mo", "Mo", "Mo", "Mo", "Mo", "Mo", "Mo", "Mo", "Mo", "Mo", "Mo", "Mo", "Mo", "Mo", "Mo", "Mo", "Mo", "Mo", "Mo", "Mo", "Mo", "Mo", "Mo", "Mo", "Mo", "Mo", "Mo", "Mo", "Mo", "Mo", "Mo", "Mo", "Mo", "Mo", "Mo", "Mo", "Mo", "Mo", "Mo", "Mo", "Mo", "Mo", "Mo", "Mo", "Mo", "Mo", "Mo", "Mo", "Mo", "Mo", "Mo", "Mo", "Mo", "Mo", "Mo", "Mo", "Mo", "Mo", "Mo", "Mo", "Mo", "Mo", "Mo", "Mo", "Mo", "Mo", "Mo", "Mo", "Mo", "Mo", "Mo", "Mo", "Mo", "Mo", "Mo", "Mo", "Mo", "Mo", "Mo", "Mo", "Mo", "Mo"], "cell": [[12.6044, 0.0, 0.0], [0.0, 12.6044, 0.0], [0.0, 0.0, 12.6044]], "positions": [[0.0, 0.0, 0.0], [1.57555, 1.57555, 1.57555], [0.0, 0.0, 3.1511], [1.57555, 1.57555, 4.72665], [0.0, 0.0, 6.3022], [1.57555, 1.57555, 7.87775], [0.0, 0.0, 9.4533], [1.57555, 1.57555, 11.02885], [0.0, 3.1511, 0.0], [1.57555, 4.72665, 1.57555], [0.0, 3.1511, 3.1511], [1.57555, 4.72665, 4.72665], [0.0, 3.1511, 6.3022], [1.57555, 4.72665, 7.87775], [0.0, 3.1511, 9.4533], [1.57555, 4.72665, 11.02885], [0.0, 6.3022, 0.0], [1.57555, 7.87775, 1.57555], [0.0, 6.3022, 3.1511], [1.57555, 7.87775, 4.72665], [0.0, 6.3022, 6.3022], [1.57555, 7.87775, 7.87775], [0.0, 6.3022, 9.4533], [1.57555, 7.87775, 11.02885], [0.0, 9.4533, 0.0], [1.57555, 11.02885, 1.57555], [0.0, 9.4533, 3.1511], [1.57555, 11.02885, 4.72665], [0.0, 9.4533, 6.3022], [1.57555, 11.02885, 7.87775], [0.0, 9.4533, 9.4533], [1.57555, 11.02885, 11.02885], [3.1511, 0.0, 0.0], [4.72665, 1.57555, 1.57555], [3.1511, 0.0, 3.1511], [4.72665, 1.57555, 4.72665], [3.1511, 0.0, 6.3022], [4.72665, 1.57555, 7.87775], [3.1511, 0.0, 9.4533], [4.72665, 1.57555, 11.02885], [3.1511, 3.1511, 0.0], [4.72665, 4.72665, 1.57555], [3.1511, 3.1511, 3.1511], [4.72665, 4.72665, 4.72665], [3.1511, 3.1511, 6.3022], [4.72665, 4.72665, 7.87775], [3.1511, 3.1511, 9.4533], [4.72665, 4.72665, 11.02885], [3.1511, 6.3022, 0.0], [4.72665, 7.87775, 1.57555], [3.1511, 6.3022, 3.1511], [4.72665, 7.87775, 4.72665], [3.1511, 6.3022, 6.3022], [4.72665, 7.87775, 7.87775], [3.1511, 6.3022, 9.4533], [4.72665, 7.87775, 11.02885], [3.1511, 9.4533, 0.0], [4.72665, 11.02885, 1.57555], [3.1511, 9.4533, 3.1511], [4.72665, 11.02885, 4.72665], [3.1511, 9.4533, 6.3022], [4.72665, 11.02885, 7.87775], [3.1511, 9.4533, 9.4533], [4.72665, 11.02885, 11.02885], [6.3022, 0.0, 0.0], [7.87775, 1.57555, 1.57555], [6.3022, 0.0, 3.1511], [7.87775, 1.57555, 4.72665], [6.3022, 0.0, 6.3022], [7.87775, 1.57555, 7.87775], [6.3022, 0.0, 9.4533], [7.87775, 1.57555, 11.02885], [6.3022, 3.1511, 0.0], [7.87775, 4.72665, 1.57555], [6.3022, 3.1511, 3.1511], [7.87775, 4.72665, 4.72665], [6.3022, 3.1511, 6.3022], [7.87775, 4.72665, 7.87775], [6.3022, 3.1511, 9.4533], [7.87775, 4.72665, 11.02885], [6.3022, 6.3022, 0.0], [7.87775, 7.87775, 1.57555], [6.3022, 6.3022, 3.1511], [7.87775, 7.87775, 4.72665], [6.3022, 6.3022, 6.3022], [7.87775, 7.87775, 7.87775], [6.3022, 6.3022, 9.4533], [7.87775, 7.87775, 11.02885], [6.3022, 9.4533, 0.0], [7.87775, 11.02885, 1.57555], [6.3022, 9.4533, 3.1511], [7.87775, 11.02885, 4.72665], [6.3022, 9.4533, 6.3022], [7.87775, 11.02885, 7.87775], [6.3022, 9.4533, 9.4533], [7.87775, 11.02885, 11.02885], [9.4533, 0.0, 0.0], [11.02885, 1.57555, 1.57555], [9.4533, 0.0, 3.1511], [11.02885, 1.57555, 4.72665], [9.4533, 0.0, 6.3022], [11.02885, 1.57555, 7.87775], [9.4533, 0.0, 9.4533], [11.02885, 1.57555, 11.02885], [9.4533, 3.1511, 0.0], [11.02885, 4.72665, 1.57555], [9.4533, 3.1511, 3.1511], [11.02885, 4.72665, 4.72665], [9.4533, 3.1511, 6.3022], [11.02885, 4.72665, 7.87775], [9.4533, 3.1511, 9.4533], [11.02885, 4.72665, 11.02885], [9.4533, 6.3022, 0.0], [11.02885, 7.87775, 1.57555], [9.4533, 6.3022, 3.1511], [11.02885, 7.87775, 4.72665], [9.4533, 6.3022, 6.3022], [11.02885, 7.87775, 7.87775], [9.4533, 6.3022, 9.4533], [11.02885, 7.87775, 11.02885], [9.4533, 9.4533, 0.0], [11.02885, 11.02885, 1.57555], [9.4533, 9.4533, 3.1511], [11.02885, 11.02885, 4.72665], [9.4533, 9.4533, 6.3022], [11.02885, 11.02885, 7.87775], [9.4533, 9.4533, 9.4533], [11.02885, 11.02885, 11.02885]]}, "relaxed_by_dft_angstrom": {"symbols": ["Mo", "Mo", "Mo", "Mo", "Mo", "Mo", "Mo", "Mo", "Mo", "Mo", "Mo", "Mo", "Mo", "Mo", "Mo", "Mo", "Mo", "Mo", "Mo", "Mo", "Mo", "Mo", "Mo", "Mo", "Mo", "Mo", "Mo", "Mo", "Mo", "Mo", "Mo", "Mo", "Mo", "Mo", "Mo", "Mo", "Mo", "Mo", "Mo", "Mo", "Mo", "Mo", "Mo", "Mo", "Mo", "Mo", "Mo", "Mo", "Mo", "Mo", "Mo", "Mo", "Mo", "Mo", "Mo", "Mo", "Mo", "Mo", "Mo", "Mo", "Mo", "Mo", "Mo", "Mo", "Mo", "Mo", "Mo", "Mo", "Mo", "Mo", "Mo", "Mo", "Mo", "Mo", "Mo", "Mo", "Mo", "Mo", "Mo", "Mo", "Mo", "Mo", "Mo", "Mo", "Mo", "Mo", "Mo", "Mo", "Mo", "Mo", "Mo", "Mo", "Mo", "Mo", "Mo", "Mo", "Mo", "Mo", "Mo", "Mo", "Mo", "Mo", "Mo", "Mo", "Mo", "Mo", "Mo", "Mo", "Mo", "Mo", "Mo", "Mo", "Mo", "Mo", "Mo", "Mo", "Mo", "Mo", "Mo", "Mo", "Mo", "Mo", "Mo", "Mo", "Mo", "Mo", "Mo", "Mo"], "cell": [[12.6044, 0.0, 0.0], [0.0, 12.6044, 0.0], [0.0, 0.0, 12.6044]], "positions": [[0.0, 0.0, 0.0], [1.57555, 1.57555, 1.57555], [0.0, 0.0, 3.1511], [1.57555, 1.57555, 4.72665], [0.0, 0.0, 6.3022], [1.57555, 1.57555, 7.87775], [0.0, 0.0, 9.4533], [1.57555, 1.57555, 11.02885], [0.0, 3.1511, 0.0], [1.57555, 4.72665, 1.57555], [0.0, 3.1511, 3.1511], [1.57555, 4.72665, 4.72665], [0.0, 3.1511, 6.3022], [1.57555, 4.72665, 7.87775], [0.0, 3.1511, 9.4533], [1.57555, 4.72665, 11.02885], [0.0, 6.3022, 0.0], [1.57555, 7.87775, 1.57555], [0.0, 6.3022, 3.1511], [1.57555, 7.87775, 4.72665], [0.0, 6.3022, 6.3022], [1.57555, 7.87775, 7.87775], [0.0, 6.3022, 9.4533], [1.57555, 7.87775, 11.02885], [0.0, 9.4533, 0.0], [1.57555, 11.02885, 1.57555], [0.0, 9.4533, 3.1511], [1.57555, 11.02885, 4.72665], [0.0, 9.4533, 6.3022], [1.57555, 11.02885, 7.87775], [0.0, 9.4533, 9.4533], [1.57555, 11.02885, 11.02885], [3.1511, 0.0, 0.0], [4.72665, 1.57555, 1.57555], [3.1511, 0.0, 3.1511], [4.72665, 1.57555, 4.72665], [3.1511, 0.0, 6.3022], [4.72665, 1.57555, 7.87775], [3.1511, 0.0, 9.4533], [4.72665, 1.57555, 11.02885], [3.1511, 3.1511, 0.0], [4.72665, 4.72665, 1.57555], [3.1511, 3.1511, 3.1511], [4.72665, 4.72665, 4.72665], [3.1511, 3.1511, 6.3022], [4.72665, 4.72665, 7.87775], [3.1511, 3.1511, 9.4533], [4.72665, 4.72665, 11.02885], [3.1511, 6.3022, 0.0], [4.72665, 7.87775, 1.57555], [3.1511, 6.3022, 3.1511], [4.72665, 7.87775, 4.72665], [3.1511, 6.3022, 6.3022], [4.72665, 7.87775, 7.87775], [3.1511, 6.3022, 9.4533], [4.72665, 7.87775, 11.02885], [3.1511, 9.4533, 0.0], [4.72665, 11.02885, 1.57555], [3.1511, 9.4533, 3.1511], [4.72665, 11.02885, 4.72665], [3.1511, 9.4533, 6.3022], [4.72665, 11.02885, 7.87775], [3.1511, 9.4533, 9.4533], [4.72665, 11.02885, 11.02885], [6.3022, 0.0, 0.0], [7.87775, 1.57555, 1.57555], [6.3022, 0.0, 3.1511], [7.87775, 1.57555, 4.72665], [6.3022, 0.0, 6.3022], [7.87775, 1.57555, 7.87775], [6.3022, 0.0, 9.4533], [7.87775, 1.57555, 11.02885], [6.3022, 3.1511, 0.0], [7.87775, 4.72665, 1.57555], [6.3022, 3.1511, 3.1511], [7.87775, 4.72665, 4.72665], [6.3022, 3.1511, 6.3022], [7.87775, 4.72665, 7.87775], [6.3022, 3.1511, 9.4533], [7.87775, 4.72665, 11.02885], [6.3022, 6.3022, 0.0], [7.87775, 7.87775, 1.57555], [6.3022, 6.3022, 3.1511], [7.87775, 7.87775, 4.72665], [6.3022, 6.3022, 6.3022], [7.87775, 7.87775, 7.87775], [6.3022, 6.3022, 9.4533], [7.87775, 7.87775, 11.02885], [6.3022, 9.4533, 0.0], [7.87775, 11.02885, 1.57555], [6.3022, 9.4533, 3.1511], [7.87775, 11.02885, 4.72665], [6.3022, 9.4533, 6.3022], [7.87775, 11.02885, 7.87775], [6.3022, 9.4533, 9.4533], [7.87775, 11.02885, 11.02885], [9.4533, 0.0, 0.0], [11.02885, 1.57555, 1.57555], [9.4533, 0.0, 3.1511], [11.02885, 1.57555, 4.72665], [9.4533, 0.0, 6.3022], [11.02885, 1.57555, 7.87775], [9.4533, 0.0, 9.4533], [11.02885, 1.57555, 11.02885], [9.4533, 3.1511, 0.0], [11.02885, 4.72665, 1.57555], [9.4533, 3.1511, 3.1511], [11.02885, 4.72665, 4.72665], [9.4533, 3.1511, 6.3022], [11.02885, 4.72665, 7.87775], [9.4533, 3.1511, 9.4533], [11.02885, 4.72665, 11.02885], [9.4533, 6.3022, 0.0], [11.02885, 7.87775, 1.57555], [9.4533, 6.3022, 3.1511], [11.02885, 7.87775, 4.72665], [9.4533, 6.3022, 6.3022], [11.02885, 7.87775, 7.87775], [9.4533, 6.3022, 9.4533], [11.02885, 7.87775, 11.02885], [9.4533, 9.4533, 0.0], [11.02885, 11.02885, 1.57555], [9.4533, 9.4533, 3.1511], [11.02885, 11.02885, 4.72665], [9.4533, 9.4533, 6.3022], [11.02885, 11.02885, 7.87775], [9.4533, 9.4533, 9.4533], [11.02885, 11.02885, 11.02885]]}}, {"cell": "grain with one P", "site": "in place of one Mo, 14 neighbours at 2.72–3.14 Å and the next at 4.45", "energy_from_the_grain_eV": 0.0, "k_mesh": [6, 6, 6], "energy_eV": -631643.6577601453, "stress_GPa": [[0.6716, -0.0, -0.0], [-0.0, 0.6716, -0.0], [-0.0, -0.0, 0.6716]], "total_site_moment_bohr_magnetons": 0.0, "start_made_by": "relaxation in the learned potential PET-OMat", "start_angstrom": {"symbols": ["P", "Mo", "Mo", "Mo", "Mo", "Mo", "Mo", "Mo", "Mo", "Mo", "Mo", "Mo", "Mo", "Mo", "Mo", "Mo", "Mo", "Mo", "Mo", "Mo", "Mo", "Mo", "Mo", "Mo", "Mo", "Mo", "Mo", "Mo", "Mo", "Mo", "Mo", "Mo", "Mo", "Mo", "Mo", "Mo", "Mo", "Mo", "Mo", "Mo", "Mo", "Mo", "Mo", "Mo", "Mo", "Mo", "Mo", "Mo", "Mo", "Mo", "Mo", "Mo", "Mo", "Mo", "Mo", "Mo", "Mo", "Mo", "Mo", "Mo", "Mo", "Mo", "Mo", "Mo", "Mo", "Mo", "Mo", "Mo", "Mo", "Mo", "Mo", "Mo", "Mo", "Mo", "Mo", "Mo", "Mo", "Mo", "Mo", "Mo", "Mo", "Mo", "Mo", "Mo", "Mo", "Mo", "Mo", "Mo", "Mo", "Mo", "Mo", "Mo", "Mo", "Mo", "Mo", "Mo", "Mo", "Mo", "Mo", "Mo", "Mo", "Mo", "Mo", "Mo", "Mo", "Mo", "Mo", "Mo", "Mo", "Mo", "Mo", "Mo", "Mo", "Mo", "Mo", "Mo", "Mo", "Mo", "Mo", "Mo", "Mo", "Mo", "Mo", "Mo", "Mo", "Mo", "Mo", "Mo"], "cell": [[12.6044, 0.0, 0.0], [0.0, 12.6044, 0.0], [0.0, 0.0, 12.6044]], "positions": [[0.000457, 0.001355, 0.004553], [1.560322, 1.56122, 1.564417], [0.000457, 0.001355, 3.147283], [1.577045, 1.577944, 4.72992], [0.000457, 0.001355, 6.306753], [1.577045, 1.577944, 7.883586], [0.000457, 0.001355, 9.466223], [1.560322, 1.56122, 11.049088], [0.000457, 3.144085, 0.004553], [1.577045, 4.726723, 1.581141], [0.000457, 3.147199, 3.150397], [1.575419, 4.726685, 4.729882], [0.000457, 3.150978, 6.306753], [1.575419, 4.726685, 7.883623], [0.000457, 3.147199, 9.463109], [1.577045, 4.726723, 11.032365], [0.000457, 6.303555, 0.004553], [1.577045, 7.880388, 1.581141], [0.000457, 6.303555, 3.154175], [1.575419, 7.880426, 4.729882], [0.000457, 6.303555, 6.306753], [1.575419, 7.880426, 7.883623], [0.000457, 6.303555, 9.459331], [1.577045, 7.880388, 11.032365], [0.000457, 9.463026, 0.004553], [1.560322, 11.045891, 1.564417], [0.000457, 9.459912, 3.150397], [1.577045, 11.029167, 4.72992], [0.000457, 9.456133, 6.306753], [1.577045, 11.029167, 7.883586], [0.000457, 9.459912, 9.463109], [1.560322, 11.045891, 11.049088], [3.143187, 0.001355, 0.004553], [4.725824, 1.577944, 1.581141], [3.146301, 0.001355, 3.150397], [4.725787, 1.576317, 4.729882], [3.150079, 0.001355, 6.306753], [4.725787, 1.576317, 7.883623], [3.146301, 0.001355, 9.463109], [4.725824, 1.577944, 11.032365], [3.146301, 3.147199, 0.004553], [4.725787, 4.726685, 1.579514], [3.145267, 3.146165, 3.149363], [4.728329, 4.729227, 4.732425], [3.149512, 3.15041, 6.306753], [4.728329, 4.729227, 7.881081], [3.145267, 3.146165, 9.464143], [4.725787, 4.726685, 11.033991], [3.150079, 6.303555, 0.004553], [4.725787, 7.880426, 1.579514], [3.149512, 6.303555, 3.153608], [4.728329, 7.877884, 4.732425], [3.152196, 6.303555, 6.306753], [4.728329, 7.877884, 7.881081], [3.149512, 6.303555, 9.459898], [4.725787, 7.880426, 11.033991], [3.146301, 9.459912, 0.004553], [4.725824, 11.029167, 1.581141], [3.145267, 9.460946, 3.149363], [4.725787, 11.030794, 4.729882], [3.149512, 9.456701, 6.306753], [4.725787, 11.030794, 7.883623], [3.145267, 9.460946, 9.464143], [4.725824, 11.029167, 11.032365], [6.302657, 0.001355, 0.004553], [7.87949, 1.577944, 1.581141], [6.302657, 0.001355, 3.154175], [7.879528, 1.576317, 4.729882], [6.302657, 0.001355, 6.306753], [7.879528, 1.576317, 7.883623], [6.302657, 0.001355, 9.459331], [7.87949, 1.577944, 11.032365], [6.302657, 3.150978, 0.004553], [7.879528, 4.726685, 1.579514], [6.302657, 3.15041, 3.153608], [7.876985, 4.729227, 4.732425], [6.302657, 3.153094, 6.306753], [7.876985, 4.729227, 7.881081], [6.302657, 3.15041, 9.459898], [7.879528, 4.726685, 11.033991], [6.302657, 6.303555, 0.004553], [7.879528, 7.880426, 1.579514], [6.302657, 6.303555, 3.156292], [7.876985, 7.877884, 4.732425], [6.302657, 6.303555, 6.306753], [7.876985, 7.877884, 7.881081], [6.302657, 6.303555, 9.457214], [7.879528, 7.880426, 11.033991], [6.302657, 9.456133, 0.004553], [7.87949, 11.029167, 1.581141], [6.302657, 9.456701, 3.153608], [7.879528, 11.030794, 4.729882], [6.302657, 9.454017, 6.306753], [7.879528, 11.030794, 7.883623], [6.302657, 9.456701, 9.459898], [7.87949, 11.029167, 11.032365], [9.462127, 0.001355, 0.004553], [11.044993, 1.56122, 1.564417], [9.459013, 0.001355, 3.150397], [11.028269, 1.577944, 4.72992], [9.455235, 0.001355, 6.306753], [11.028269, 1.577944, 7.883586], [9.459013, 0.001355, 9.463109], [11.044993, 1.56122, 11.049088], [9.459013, 3.147199, 0.004553], [11.028269, 4.726723, 1.581141], [9.460047, 3.146165, 3.149363], [11.029896, 4.726685, 4.729882], [9.455802, 3.15041, 6.306753], [11.029896, 4.726685, 7.883623], [9.460047, 3.146165, 9.464143], [11.028269, 4.726723, 11.032365], [9.455235, 6.303555, 0.004553], [11.028269, 7.880388, 1.581141], [9.455802, 6.303555, 3.153608], [11.029896, 7.880426, 4.729882], [9.453118, 6.303555, 6.306753], [11.029896, 7.880426, 7.883623], [9.455802, 6.303555, 9.459898], [11.028269, 7.880388, 11.032365], [9.459013, 9.459912, 0.004553], [11.044993, 11.045891, 1.564417], [9.460047, 9.460946, 3.149363], [11.028269, 11.029167, 4.72992], [9.455802, 9.456701, 6.306753], [11.028269, 11.029167, 7.883586], [9.460047, 9.460946, 9.464143], [11.044993, 11.045891, 11.049088]]}, "relaxed_by_dft_angstrom": {"symbols": ["P", "Mo", "Mo", "Mo", "Mo", "Mo", "Mo", "Mo", "Mo", "Mo", "Mo", "Mo", "Mo", "Mo", "Mo", "Mo", "Mo", "Mo", "Mo", "Mo", "Mo", "Mo", "Mo", "Mo", "Mo", "Mo", "Mo", "Mo", "Mo", "Mo", "Mo", "Mo", "Mo", "Mo", "Mo", "Mo", "Mo", "Mo", "Mo", "Mo", "Mo", "Mo", "Mo", "Mo", "Mo", "Mo", "Mo", "Mo", "Mo", "Mo", "Mo", "Mo", "Mo", "Mo", "Mo", "Mo", "Mo", "Mo", "Mo", "Mo", "Mo", "Mo", "Mo", "Mo", "Mo", "Mo", "Mo", "Mo", "Mo", "Mo", "Mo", "Mo", "Mo", "Mo", "Mo", "Mo", "Mo", "Mo", "Mo", "Mo", "Mo", "Mo", "Mo", "Mo", "Mo", "Mo", "Mo", "Mo", "Mo", "Mo", "Mo", "Mo", "Mo", "Mo", "Mo", "Mo", "Mo", "Mo", "Mo", "Mo", "Mo", "Mo", "Mo", "Mo", "Mo", "Mo", "Mo", "Mo", "Mo", "Mo", "Mo", "Mo", "Mo", "Mo", "Mo", "Mo", "Mo", "Mo", "Mo", "Mo", "Mo", "Mo", "Mo", "Mo", "Mo", "Mo", "Mo", "Mo"], "cell": [[12.6044, 0.0, 0.0], [0.0, 12.6044, 0.0], [0.0, 0.0, 12.6044]], "positions": [[0.000457, 0.001355, 0.004553], [1.570471, 1.57137, 1.574567], [0.000457, 0.001355, 3.142065], [1.5751, 1.575998, 4.730508], [0.000457, 0.001355, 6.306753], [1.5751, 1.575998, 7.882998], [0.000457, 0.001355, 9.47144], [1.570471, 1.57137, 11.038939], [0.000457, 3.138868, 0.004553], [1.5751, 4.72731, 1.579195], [0.000457, 3.151026, 3.154223], [1.575992, 4.725109, 4.728306], [0.000457, 3.151841, 6.306753], [1.575992, 4.725109, 7.8852], [0.000457, 3.151026, 9.459282], [1.5751, 4.72731, 11.03431], [0.000457, 6.303555, 0.004553], [1.5751, 7.8798, 1.579195], [0.000457, 6.303555, 3.155039], [1.575992, 7.882002, 4.728306], [0.000457, 6.303555, 6.306753], [1.575992, 7.882002, 7.8852], [0.000457, 6.303555, 9.458467], [1.5751, 7.8798, 11.03431], [0.000457, 9.468243, 0.004553], [1.570471, 11.035741, 1.574567], [0.000457, 9.456085, 3.154223], [1.5751, 11.031113, 4.730508], [0.000457, 9.455269, 6.306753], [1.5751, 11.031113, 7.882998], [0.000457, 9.456085, 9.459282], [1.570471, 11.035741, 11.038939], [3.13797, 0.001355, 0.004553], [4.726412, 1.575998, 1.579195], [3.150128, 0.001355, 3.154223], [4.72421, 1.57689, 4.728306], [3.150943, 0.001355, 6.306753], [4.72421, 1.57689, 7.8852], [3.150128, 0.001355, 9.459282], [4.726412, 1.575998, 11.03431], [3.150128, 3.151026, 0.004553], [4.72421, 4.725109, 1.580088], [3.146618, 3.147516, 3.150713], [4.7276, 4.728499, 4.731696], [3.149285, 3.150183, 6.306753], [4.7276, 4.728499, 7.88181], [3.146618, 3.147516, 9.462792], [4.72421, 4.725109, 11.033418], [3.150943, 6.303555, 0.004553], [4.72421, 7.882002, 1.580088], [3.149285, 6.303555, 3.153381], [4.7276, 7.878612, 4.731696], [3.154611, 6.303555, 6.306753], [4.7276, 7.878612, 7.88181], [3.149285, 6.303555, 9.460125], [4.72421, 7.882002, 11.033418], [3.150128, 9.456085, 0.004553], [4.726412, 11.031113, 1.579195], [3.146618, 9.459595, 3.150713], [4.72421, 11.030221, 4.728306], [3.149285, 9.456928, 6.306753], [4.72421, 11.030221, 7.8852], [3.146618, 9.459595, 9.462792], [4.726412, 11.031113, 11.03431], [6.302657, 0.001355, 0.004553], [7.878902, 1.575998, 1.579195], [6.302657, 0.001355, 3.155039], [7.881104, 1.57689, 4.728306], [6.302657, 0.001355, 6.306753], [7.881104, 1.57689, 7.8852], [6.302657, 0.001355, 9.458467], [7.878902, 1.575998, 11.03431], [6.302657, 3.151841, 0.004553], [7.881104, 4.725109, 1.580088], [6.302657, 3.150183, 3.153381], [7.877714, 4.728499, 4.731696], [6.302657, 3.155509, 6.306753], [7.877714, 4.728499, 7.88181], [6.302657, 3.150183, 9.460125], [7.881104, 4.725109, 11.033418], [6.302657, 6.303555, 0.004553], [7.881104, 7.882002, 1.580088], [6.302657, 6.303555, 3.158707], [7.877714, 7.878612, 4.731696], [6.302657, 6.303555, 6.306753], [7.877714, 7.878612, 7.88181], [6.302657, 6.303555, 9.454799], [7.881104, 7.882002, 11.033418], [6.302657, 9.455269, 0.004553], [7.878902, 11.031113, 1.579195], [6.302657, 9.456928, 3.153381], [7.881104, 11.030221, 4.728306], [6.302657, 9.451601, 6.306753], [7.881104, 11.030221, 7.8852], [6.302657, 9.456928, 9.460125], [7.878902, 11.031113, 11.03431], [9.467345, 0.001355, 0.004553], [11.034843, 1.57137, 1.574567], [9.455187, 0.001355, 3.154223], [11.030215, 1.575998, 4.730508], [9.454371, 0.001355, 6.306753], [11.030215, 1.575998, 7.882998], [9.455187, 0.001355, 9.459282], [11.034843, 1.57137, 11.038939], [9.455187, 3.151026, 0.004553], [11.030215, 4.72731, 1.579195], [9.458697, 3.147516, 3.150713], [11.029322, 4.725109, 4.728306], [9.456029, 3.150183, 6.306753], [11.029322, 4.725109, 7.8852], [9.458697, 3.147516, 9.462792], [11.030215, 4.72731, 11.03431], [9.454371, 6.303555, 0.004553], [11.030215, 7.8798, 1.579195], [9.456029, 6.303555, 3.153381], [11.029322, 7.882002, 4.728306], [9.450703, 6.303555, 6.306753], [11.029322, 7.882002, 7.8852], [9.456029, 6.303555, 9.460125], [11.030215, 7.8798, 11.03431], [9.455187, 9.456085, 0.004553], [11.034843, 11.035741, 1.574567], [9.458697, 9.459595, 3.150713], [11.030215, 11.031113, 4.730508], [9.456029, 9.456928, 6.306753], [11.030215, 11.031113, 7.882998], [9.458697, 9.459595, 9.462792], [11.034843, 11.035741, 11.038939]]}}, {"cell": "clean Σ3(111) tilt boundary", "k_mesh": [5, 5, 2], "energy_eV": -476871.49597638065, "stress_GPa": [[2.1327, -0.0106, -0.0031], [-0.0106, 2.119, -0.0477], [-0.0031, -0.0477, 0.9486]], "total_site_moment_bohr_magnetons": 0.0, "start_made_by": "relaxation in the learned potential PET-OMat", "start_angstrom": {"symbols": ["Mo", "Mo", "Mo", "Mo", "Mo", "Mo", "Mo", "Mo", "Mo", "Mo", "Mo", "Mo", "Mo", "Mo", "Mo", "Mo", "Mo", "Mo", "Mo", "Mo", "Mo", "Mo", "Mo", "Mo", "Mo", "Mo", "Mo", "Mo", "Mo", "Mo", "Mo", "Mo", "Mo", "Mo", "Mo", "Mo", "Mo", "Mo", "Mo", "Mo", "Mo", "Mo", "Mo", "Mo", "Mo", "Mo", "Mo", "Mo", "Mo", "Mo", "Mo", "Mo", "Mo", "Mo", "Mo", "Mo", "Mo", "Mo", "Mo", "Mo", "Mo", "Mo", "Mo", "Mo", "Mo", "Mo", "Mo", "Mo", "Mo", "Mo", "Mo", "Mo", "Mo", "Mo", "Mo", "Mo", "Mo", "Mo", "Mo", "Mo", "Mo", "Mo", "Mo", "Mo", "Mo", "Mo", "Mo", "Mo", "Mo", "Mo", "Mo", "Mo", "Mo", "Mo", "Mo", "Mo"], "cell": [[8.912657, 0.0, 0.0], [4.456328, 7.718587, 0.0], [-1.931076, 0.771859, 22.430559]], "positions": [[-0.902626, 1.562331, 17.290466], [1.399694, 2.72393, 18.512611], [3.628939, 4.012371, 19.229863], [-0.82497, 1.433999, 20.139424], [1.400977, 2.724007, 21.103054], [3.631038, 4.007791, 21.969558], [1.105023, 0.664023, 0.485486], [3.335085, 1.947806, 1.35199], [5.561031, 3.237814, 2.315621], [1.107122, 0.659443, 3.225182], [3.336367, 1.947883, 3.942433], [5.638687, 3.109482, 5.164578], [1.254547, 2.976905, 16.066221], [5.712955, 8.122096, 15.34456], [3.481143, 1.694458, 14.435229], [1.254851, 2.977047, 13.47698], [5.709964, 8.125701, 12.613772], [3.482292, 1.692371, 11.679407], [1.25377, 2.979443, 10.775637], [1.254262, 0.405406, 9.841272], [3.48121, 1.694767, 8.978065], [1.254918, 2.977355, 8.019815], [1.25127, 0.409011, 7.110484], [3.481514, 1.694908, 6.388823], [1.325538, 5.421625, 17.290466], [3.627858, 6.583223, 18.512611], [5.857103, 7.871664, 19.229863], [1.403195, 5.293293, 20.139424], [3.629141, 6.5833, 21.103054], [5.859202, 7.867084, 21.969558], [3.333187, 4.523316, 0.485486], [5.563249, 5.8071, 1.35199], [7.789195, 7.097108, 2.315621], [3.335286, 4.518736, 3.225182], [5.564531, 5.807177, 3.942433], [7.866851, 6.968776, 5.164578], [3.482712, 6.836199, 16.066221], [3.484791, 4.262803, 15.34456], [5.709307, 5.553752, 14.435229], [3.483015, 6.83634, 13.47698], [3.4818, 4.266408, 12.613772], [5.710456, 5.551664, 11.679407], [3.481934, 6.838736, 10.775637], [3.482426, 4.264699, 9.841272], [5.709375, 5.55406, 8.978065], [3.483082, 6.836649, 8.019815], [3.479435, 4.268304, 7.110484], [5.709678, 5.554202, 6.388823], [3.553702, 1.562331, 17.290466], [5.856023, 2.72393, 18.512611], [8.085267, 4.012371, 19.229863], [3.631359, 1.433999, 20.139424], [5.857305, 2.724007, 21.103054], [8.087367, 4.007791, 21.969558], [5.561351, 0.664023, 0.485486], [7.791413, 1.947806, 1.35199], [10.017359, 3.237814, 2.315621], [5.56345, 0.659443, 3.225182], [7.792695, 1.947883, 3.942433], [10.095016, 3.109482, 5.164578], [5.710876, 2.976905, 16.066221], [10.169283, 8.122096, 15.34456], [7.937472, 1.694458, 14.435229], [5.711179, 2.977047, 13.47698], [10.166292, 8.125701, 12.613772], [7.93862, 1.692371, 11.679407], [5.710098, 2.979443, 10.775637], [5.71059, 0.405406, 9.841272], [7.937539, 1.694767, 8.978065], [5.711246, 2.977355, 8.019815], [5.707599, 0.409011, 7.110484], [7.937842, 1.694908, 6.388823], [5.781867, 5.421625, 17.290466], [8.084187, 6.583223, 18.512611], [10.313432, 7.871664, 19.229863], [5.859523, 5.293293, 20.139424], [8.085469, 6.5833, 21.103054], [10.315531, 7.867084, 21.969558], [7.789516, 4.523316, 0.485486], [10.019577, 5.8071, 1.35199], [12.245523, 7.097108, 2.315621], [7.791615, 4.518736, 3.225182], [10.020859, 5.807177, 3.942433], [12.32318, 6.968776, 5.164578], [7.93904, 6.836199, 16.066221], [7.941119, 4.262803, 15.34456], [10.165636, 5.553752, 14.435229], [7.939343, 6.83634, 13.47698], [7.938128, 4.266408, 12.613772], [10.166784, 5.551664, 11.679407], [7.938262, 6.838736, 10.775637], [7.938754, 4.264699, 9.841272], [10.165703, 5.55406, 8.978065], [7.93941, 6.836649, 8.019815], [7.935763, 4.268304, 7.110484], [10.166006, 5.554202, 6.388823]]}, "relaxed_by_dft_angstrom": {"symbols": ["Mo", "Mo", "Mo", "Mo", "Mo", "Mo", "Mo", "Mo", "Mo", "Mo", "Mo", "Mo", "Mo", "Mo", "Mo", "Mo", "Mo", "Mo", "Mo", "Mo", "Mo", "Mo", "Mo", "Mo", "Mo", "Mo", "Mo", "Mo", "Mo", "Mo", "Mo", "Mo", "Mo", "Mo", "Mo", "Mo", "Mo", "Mo", "Mo", "Mo", "Mo", "Mo", "Mo", "Mo", "Mo", "Mo", "Mo", "Mo", "Mo", "Mo", "Mo", "Mo", "Mo", "Mo", "Mo", "Mo", "Mo", "Mo", "Mo", "Mo", "Mo", "Mo", "Mo", "Mo", "Mo", "Mo", "Mo", "Mo", "Mo", "Mo", "Mo", "Mo", "Mo", "Mo", "Mo", "Mo", "Mo", "Mo", "Mo", "Mo", "Mo", "Mo", "Mo", "Mo", "Mo", "Mo", "Mo", "Mo", "Mo", "Mo", "Mo", "Mo", "Mo", "Mo", "Mo", "Mo"], "cell": [[8.912657, 0.0, 0.0], [4.456328, 7.718587, 0.0], [-1.931076, 0.771859, 22.430559]], "positions": [[-0.900266, 1.562659, 17.299248], [1.403379, 2.722577, 18.505559], [3.626514, 4.017454, 19.21225], [-0.82319, 1.432791, 20.157596], [1.39836, 2.728034, 21.085466], [3.630454, 4.008203, 21.99138], [1.105607, 0.66361, 0.463664], [3.337702, 1.943779, 1.369579], [5.559251, 3.239023, 2.297448], [1.109548, 0.654359, 3.242795], [3.332682, 1.949237, 3.949485], [5.636327, 3.109155, 5.155797], [1.253321, 2.978602, 16.075356], [5.714002, 8.118224, 15.353528], [3.479322, 1.69687, 14.428457], [1.25583, 2.973703, 13.498294], [5.709014, 8.126909, 12.601157], [3.481327, 1.693572, 11.690782], [1.254734, 2.978241, 10.764262], [1.255211, 0.404198, 9.853887], [3.480231, 1.69811, 8.95675], [1.256739, 2.974943, 8.026587], [1.250223, 0.412883, 7.101516], [3.48274, 1.693211, 6.379689], [1.327898, 5.421952, 17.299248], [3.631543, 6.58187, 18.505559], [5.854678, 7.876748, 19.21225], [1.404974, 5.292084, 20.157596], [3.626524, 6.587328, 21.085466], [5.858618, 7.867497, 21.99138], [3.333771, 4.522904, 0.463664], [5.565866, 5.803073, 1.369579], [7.787415, 7.098316, 2.297448], [3.337712, 4.513653, 3.242795], [5.560846, 5.80853, 3.949485], [7.864491, 6.968448, 5.155797], [3.481485, 6.837896, 16.075356], [3.485838, 4.258931, 15.353528], [5.707486, 5.556164, 14.428457], [3.483994, 6.832996, 13.498294], [3.48085, 4.267615, 12.601157], [5.709491, 5.552866, 11.690782], [3.482898, 6.837535, 10.764262], [3.483375, 4.263492, 9.853887], [5.708395, 5.557404, 8.95675], [3.484903, 6.834237, 8.026587], [3.478387, 4.272176, 7.101516], [5.710904, 5.552505, 6.379689], [3.556062, 1.562659, 17.299248], [5.859707, 2.722577, 18.505559], [8.082842, 4.017454, 19.21225], [3.633139, 1.432791, 20.157596], [5.854688, 2.728034, 21.085466], [8.086783, 4.008203, 21.99138], [5.561936, 0.66361, 0.463664], [7.79403, 1.943779, 1.369579], [10.01558, 3.239023, 2.297448], [5.565876, 0.654359, 3.242795], [7.789011, 1.949237, 3.949485], [10.092656, 3.109155, 5.155797], [5.70965, 2.978602, 16.075356], [10.17033, 8.118224, 15.353528], [7.935651, 1.69687, 14.428457], [5.712159, 2.973703, 13.498294], [10.165342, 8.126909, 12.601157], [7.937656, 1.693572, 11.690782], [5.711063, 2.978241, 10.764262], [5.71154, 0.404198, 9.853887], [7.936559, 1.69811, 8.95675], [5.713068, 2.974943, 8.026587], [5.706552, 0.412883, 7.101516], [7.939069, 1.693211, 6.379689], [5.784226, 5.421952, 17.299248], [8.087871, 6.58187, 18.505559], [10.311006, 7.876748, 19.21225], [5.861303, 5.292084, 20.157596], [8.082852, 6.587328, 21.085466], [10.314947, 7.867497, 21.99138], [7.7901, 4.522904, 0.463664], [10.022194, 5.803073, 1.369579], [12.243744, 7.098316, 2.297448], [7.79404, 4.513653, 3.242795], [10.017175, 5.80853, 3.949485], [12.32082, 6.968448, 5.155797], [7.937814, 6.837896, 16.075356], [7.942166, 4.258931, 15.353528], [10.163815, 5.556164, 14.428457], [7.940323, 6.832996, 13.498294], [7.937178, 4.267615, 12.601157], [10.16582, 5.552866, 11.690782], [7.939227, 6.837535, 10.764262], [7.939704, 4.263492, 9.853887], [10.164723, 5.557404, 8.95675], [7.941232, 6.834237, 8.026587], [7.934716, 4.272176, 7.101516], [10.167233, 5.552505, 6.379689]]}}, {"cell": "Σ3(111) tilt boundary with one P", "site": "interstitial, 11 neighbours at 2.25–2.91 Å and the next at 3.89", "energy_from_the_grain_eV": -1.908, "k_mesh": [5, 5, 2], "energy_eV": -477632.4101883035, "stress_GPa": [[1.1541, 0.0021, 0.2826], [0.0021, 1.1521, -0.4098], [0.2826, -0.4098, -1.7695]], "total_site_moment_bohr_magnetons": 0.0, "start_made_by": "relaxation in the learned potential PET-OMat", "start_angstrom": {"symbols": ["Mo", "Mo", "Mo", "Mo", "Mo", "Mo", "Mo", "Mo", "Mo", "Mo", "Mo", "Mo", "Mo", "Mo", "Mo", "Mo", "Mo", "Mo", "Mo", "Mo", "Mo", "Mo", "Mo", "Mo", "Mo", "Mo", "Mo", "Mo", "Mo", "Mo", "Mo", "Mo", "Mo", "Mo", "Mo", "Mo", "Mo", "Mo", "Mo", "Mo", "Mo", "Mo", "Mo", "Mo", "Mo", "Mo", "Mo", "Mo", "Mo", "Mo", "Mo", "Mo", "Mo", "Mo", "Mo", "Mo", "Mo", "Mo", "Mo", "Mo", "Mo", "Mo", "Mo", "Mo", "Mo", "Mo", "Mo", "Mo", "Mo", "Mo", "Mo", "Mo", "Mo", "Mo", "Mo", "Mo", "Mo", "Mo", "Mo", "Mo", "Mo", "Mo", "Mo", "Mo", "Mo", "Mo", "Mo", "Mo", "Mo", "Mo", "Mo", "Mo", "Mo", "Mo", "Mo", "Mo", "P"], "cell": [[8.912657, 0.0, 0.0], [4.456328, 7.718587, 0.0], [-1.931076, 0.771859, 22.430559]], "positions": [[-0.910288, 1.546767, 17.313759], [1.406687, 2.664155, 18.506525], [3.63214, 3.962017, 19.198691], [-0.817935, 1.373876, 20.15086], [1.404401, 2.654951, 21.070363], [3.643275, 3.943642, 21.967338], [1.11847, 0.597231, 0.45122], [3.346309, 1.861659, 1.339392], [5.599361, 3.156615, 2.241027], [1.122323, 0.589087, 3.240623], [3.34944, 1.874852, 3.928099], [5.628747, 3.091312, 5.183773], [1.22871, 3.005275, 16.098756], [5.691997, 8.144799, 15.392961], [3.455098, 1.725636, 14.468272], [1.229552, 3.002323, 13.538602], [5.683397, 8.158231, 12.645295], [3.454277, 1.714951, 11.745169], [1.220443, 3.008592, 10.823505], [1.231705, 0.437913, 9.904135], [3.450866, 1.713399, 9.01848], [1.199786, 2.997739, 8.116802], [1.218252, 0.454384, 7.138237], [3.448491, 1.732717, 6.412575], [1.317923, 5.406894, 17.310948], [3.636661, 6.526564, 18.506399], [5.858807, 7.821875, 19.197561], [1.410144, 5.233369, 20.137196], [3.644511, 6.534455, 21.071012], [5.865723, 7.805278, 21.978783], [3.340289, 4.461897, 0.343705], [5.590834, 5.749564, 1.342692], [7.798293, 7.030405, 2.315273], [3.341251, 4.455904, 2.956798], [5.578401, 5.737646, 3.939183], [7.853232, 6.95483, 5.174381], [3.458062, 6.865819, 16.098588], [3.464726, 4.284774, 15.398745], [5.68362, 5.585443, 14.467881], [3.459175, 6.864295, 13.538638], [3.455094, 4.298908, 12.655873], [5.692147, 5.591317, 11.745007], [3.455053, 6.879044, 10.823125], [3.454991, 4.297307, 10.007763], [5.695103, 5.602555, 9.019184], [3.454412, 6.905124, 8.120686], [3.449882, 4.30307, 7.418645], [5.678598, 5.598883, 6.423509], [3.547757, 1.545787, 17.314663], [5.86271, 2.666251, 18.509121], [8.085166, 3.96185, 19.199171], [3.63835, 1.373811, 20.151124], [5.860748, 2.668597, 21.079297], [8.088588, 3.943671, 21.967246], [5.56681, 0.596586, 0.450467], [7.80332, 1.880308, 1.361161], [9.99846, 3.158861, 2.246319], [5.580474, 0.59092, 3.242507], [7.806328, 1.880175, 3.955968], [10.092636, 3.100124, 5.173228], [5.687568, 3.004429, 16.100305], [10.148275, 8.144966, 15.391924], [7.911443, 1.726036, 14.465612], [5.688438, 3.002442, 13.53878], [10.139187, 8.158417, 12.64545], [7.9107, 1.726466, 11.736477], [5.68949, 3.008834, 10.823422], [5.676694, 0.438787, 9.904479], [7.906838, 1.734715, 9.001194], [5.707808, 2.998794, 8.113614], [5.676845, 0.454151, 7.139949], [7.906636, 1.737476, 6.411337], [5.775957, 5.40511, 17.314656], [8.089294, 6.526935, 18.506624], [10.315095, 7.8236, 19.200069], [5.866715, 5.233287, 20.150819], [8.076543, 6.534833, 21.071753], [10.322198, 7.812598, 21.968086], [7.799605, 4.464624, 0.450094], [10.011847, 5.750931, 1.345355], [12.253147, 7.063034, 2.249781], [7.805886, 4.445188, 3.241858], [10.023644, 5.741818, 3.954826], [12.309153, 6.949304, 5.168487], [7.914052, 6.86471, 16.098522], [7.919753, 4.285147, 15.391659], [10.139064, 5.585795, 14.467857], [7.915035, 6.862741, 13.537843], [7.911232, 4.299099, 12.645615], [10.129103, 5.59137, 11.746272], [7.910924, 6.871563, 10.813958], [7.9101, 4.305798, 9.903757], [10.119443, 5.602766, 9.023746], [7.908744, 6.87603, 8.046459], [7.904445, 4.313127, 7.140607], [10.128417, 5.600562, 6.43741], [3.419906, 4.383356, 5.18265]]}, "relaxed_by_dft_angstrom": {"symbols": ["Mo", "Mo", "Mo", "Mo", "Mo", "Mo", "Mo", "Mo", "Mo", "Mo", "Mo", "Mo", "Mo", "Mo", "Mo", "Mo", "Mo", "Mo", "Mo", "Mo", "Mo", "Mo", "Mo", "Mo", "Mo", "Mo", "Mo", "Mo", "Mo", "Mo", "Mo", "Mo", "Mo", "Mo", "Mo", "Mo", "Mo", "Mo", "Mo", "Mo", "Mo", "Mo", "Mo", "Mo", "Mo", "Mo", "Mo", "Mo", "Mo", "Mo", "Mo", "Mo", "Mo", "Mo", "Mo", "Mo", "Mo", "Mo", "Mo", "Mo", "Mo", "Mo", "Mo", "Mo", "Mo", "Mo", "Mo", "Mo", "Mo", "Mo", "Mo", "Mo", "Mo", "Mo", "Mo", "Mo", "Mo", "Mo", "Mo", "Mo", "Mo", "Mo", "Mo", "Mo", "Mo", "Mo", "Mo", "Mo", "Mo", "Mo", "Mo", "Mo", "Mo", "Mo", "Mo", "Mo", "P"], "cell": [[8.912657, 0.0, 0.0], [4.456328, 7.718587, 0.0], [-1.931076, 0.771859, 22.430559]], "positions": [[-0.908683, 1.547587, 17.312042], [1.411397, 2.656623, 18.499752], [3.640036, 3.954662, 19.190975], [-0.813181, 1.365816, 20.139088], [1.410665, 2.651538, 21.065057], [3.647356, 3.93435, 21.956063], [1.12674, 0.585487, 0.447772], [3.352528, 1.858202, 1.333258], [5.615494, 3.139015, 2.240758], [1.127957, 0.578714, 3.235928], [3.364328, 1.857349, 3.927255], [5.622333, 3.099043, 5.169799], [1.224202, 3.007926, 16.097311], [5.690909, 8.148274, 15.406565], [3.453318, 1.729105, 14.47533], [1.226597, 3.006041, 13.541911], [5.681358, 8.163603, 12.653406], [3.450147, 1.724075, 11.749382], [1.216541, 3.018012, 10.835056], [1.22468, 0.448106, 9.91041], [3.444296, 1.725792, 9.030075], [1.183647, 3.00861, 8.119797], [1.205683, 0.466375, 7.149128], [3.432138, 1.746332, 6.413961], [1.317944, 5.408535, 17.311284], [3.642352, 6.519656, 18.49794], [5.862844, 7.816346, 19.186204], [1.41439, 5.226365, 20.119847], [3.646635, 6.523638, 21.064641], [5.871626, 7.796208, 21.969607], [3.348641, 4.450158, 0.345737], [5.593977, 5.739594, 1.332649], [7.809007, 7.017346, 2.31136], [3.350175, 4.448322, 2.936891], [5.597878, 5.718025, 3.936857], [7.855366, 6.955772, 5.179871], [3.454797, 6.871001, 16.095642], [3.463242, 4.288374, 15.411899], [5.682982, 5.590321, 14.474114], [3.456968, 6.869346, 13.540925], [3.451518, 4.304332, 12.667542], [5.686184, 5.596741, 11.749575], [3.448974, 6.885813, 10.836008], [3.44827, 4.307889, 10.010775], [5.684501, 5.608663, 9.030987], [3.444989, 6.928044, 8.124182], [3.445251, 4.312224, 7.431543], [5.666039, 5.622311, 6.424679], [3.547952, 1.547795, 17.311781], [5.867715, 2.657549, 18.506638], [8.089346, 3.954072, 19.189588], [3.64351, 1.366024, 20.140179], [5.866612, 2.660159, 21.076923], [8.097858, 3.934407, 21.956161], [5.573933, 0.585052, 0.446237], [7.809933, 1.869905, 1.347246], [10.004388, 3.140863, 2.24586], [5.590866, 0.578814, 3.232275], [7.818271, 1.862373, 3.952326], [10.088431, 3.099911, 5.178875], [5.68753, 3.007232, 16.101992], [10.146866, 8.148725, 15.402347], [7.909, 1.730514, 14.470078], [5.685766, 3.00695, 13.543307], [10.13339, 8.16438, 12.652334], [7.906287, 1.734024, 11.738086], [5.68075, 3.018369, 10.833742], [5.669183, 0.448575, 9.909427], [7.89887, 1.743531, 9.018225], [5.70222, 3.011065, 8.114236], [5.66824, 0.466773, 7.143663], [7.892527, 1.754746, 6.417007], [5.776666, 5.408784, 17.309004], [8.088959, 6.521458, 18.502602], [10.320948, 7.819856, 19.189526], [5.871038, 5.224251, 20.140516], [8.086367, 6.523953, 21.06591], [10.329094, 7.797891, 21.955472], [7.806995, 4.453351, 0.445734], [10.02129, 5.741095, 1.332244], [12.264873, 7.054221, 2.250101], [7.815872, 4.433228, 3.227696], [10.036102, 5.723299, 3.950692], [12.31123, 6.949999, 5.186377], [7.914683, 6.866575, 16.099647], [7.918525, 4.288944, 15.401883], [10.136258, 5.589912, 14.471805], [7.911879, 6.867558, 13.543764], [7.90674, 4.306526, 12.651833], [10.126934, 5.597054, 11.749967], [7.905814, 6.879732, 10.819817], [7.902823, 4.316195, 9.908294], [10.118249, 5.607593, 9.030628], [7.898403, 6.889245, 8.050975], [7.892813, 4.320436, 7.14189], [10.116859, 5.618223, 6.439248], [3.399112, 4.386279, 5.182612]]}}, {"cell": "Σ3(111) tilt boundary with one P", "site": "in place of one Mo, 0.3 Å from site 1, with like sites only 2.45 Å apart, 10 neighbours at 2.40–3.10 Å and the next at 3.34", "energy_from_the_grain_eV": -1.802, "k_mesh": [5, 5, 2], "energy_eV": -472664.78636272636, "stress_GPa": [[3.0587, -0.0124, 0.102], [-0.0124, 2.4241, 0.1008], [0.102, 0.1008, 2.3299]], "total_site_moment_bohr_magnetons": 0.0, "start_made_by": "relaxation in the learned potential PET-OMat", "start_angstrom": {"symbols": ["Mo", "Mo", "Mo", "Mo", "Mo", "Mo", "Mo", "Mo", "Mo", "Mo", "Mo", "Mo", "Mo", "Mo", "Mo", "Mo", "Mo", "Mo", "Mo", "Mo", "Mo", "Mo", "Mo", "Mo", "Mo", "Mo", "Mo", "Mo", "Mo", "Mo", "Mo", "Mo", "Mo", "Mo", "Mo", "Mo", "Mo", "Mo", "Mo", "Mo", "Mo", "Mo", "Mo", "Mo", "Mo", "Mo", "Mo", "Mo", "Mo", "Mo", "Mo", "Mo", "Mo", "Mo", "Mo", "Mo", "Mo", "Mo", "Mo", "Mo", "Mo", "Mo", "Mo", "Mo", "Mo", "Mo", "Mo", "Mo", "Mo", "Mo", "Mo", "Mo", "Mo", "Mo", "Mo", "Mo", "Mo", "Mo", "Mo", "Mo", "Mo", "Mo", "P", "Mo", "Mo", "Mo", "Mo", "Mo", "Mo", "Mo", "Mo", "Mo", "Mo", "Mo", "Mo", "Mo"], "cell": [[8.912657, 0.0, 0.0], [4.456328, 7.718587, 0.0], [-1.931076, 0.771859, 22.430559]], "positions": [[-0.893498, 1.573206, 17.310169], [1.461563, 2.794035, 18.52475], [3.685591, 4.086927, 19.235175], [-0.761595, 1.503781, 20.188442], [1.456117, 2.797872, 21.115678], [3.692363, 4.079733, 22.019422], [1.167844, 0.729587, 0.523534], [3.402355, 2.021839, 1.397797], [5.623033, 3.332881, 2.328843], [1.172536, 0.707532, 3.284146], [3.41506, 2.024555, 3.960898], [5.639424, 3.12454, 5.163681], [1.205444, 2.927514, 16.084535], [5.665465, 8.066478, 15.349764], [3.428983, 1.643404, 14.424942], [1.207153, 2.923667, 13.492861], [5.658726, 8.072725, 12.590962], [3.430599, 1.639986, 11.679342], [1.204256, 2.931049, 10.746685], [1.203885, 0.349942, 9.833477], [3.42747, 1.650558, 8.943964], [1.204691, 2.941519, 8.001096], [1.200016, 0.362271, 7.082155], [3.438741, 1.621427, 6.37205], [1.334331, 5.433423, 17.309155], [3.691107, 6.653919, 18.525841], [5.91479, 7.944968, 19.241917], [1.465463, 5.36333, 20.186144], [3.686353, 6.658514, 21.117121], [5.924237, 7.935569, 22.023558], [3.392396, 4.593075, 0.506151], [5.626412, 5.858711, 1.402783], [7.854217, 7.165702, 2.337568], [3.333547, 4.604595, 3.343479], [5.622028, 5.86626, 3.958904], [7.912939, 6.961568, 5.151084], [3.433801, 6.787053, 16.084694], [3.437613, 4.207011, 15.353904], [5.657289, 5.501589, 14.42478], [3.433975, 6.779832, 13.493544], [3.43032, 4.215165, 12.590366], [5.659023, 5.500081, 11.678112], [3.427525, 6.781243, 10.743328], [3.428877, 4.212166, 9.834249], [5.657788, 5.502476, 8.939559], [3.411691, 6.762467, 7.994714], [3.40603, 4.230187, 7.044542], [5.661714, 5.517863, 6.371938], [3.562041, 1.573412, 17.309119], [5.921355, 2.793955, 18.525296], [8.141907, 4.087707, 19.240151], [3.694517, 1.503613, 20.181864], [5.917163, 2.797701, 21.115852], [8.148549, 4.082182, 22.024851], [5.624039, 0.74159, 0.497417], [7.851981, 2.021852, 1.397999], [10.078254, 3.300104, 2.344256], [5.627701, 0.713056, 3.28517], [7.831087, 2.025578, 3.961651], [10.096743, 2.999433, 5.199125], [5.660887, 2.927757, 16.085541], [10.122766, 8.066445, 15.35185], [7.885589, 1.643443, 14.425538], [5.663165, 2.92213, 13.495207], [10.115478, 8.072133, 12.592291], [7.887771, 1.639696, 11.679907], [5.660325, 2.925487, 10.752455], [5.660793, 0.346536, 9.836963], [7.888602, 1.650291, 8.944706], [5.660326, 2.929112, 8.011519], [5.657114, 0.348293, 7.105833], [7.878657, 1.624345, 6.372285], [5.790468, 5.43382, 17.308573], [8.146995, 6.652506, 18.518273], [10.36898, 7.945164, 19.241224], [5.923532, 5.363364, 20.18651], [8.143081, 6.657205, 21.112948], [10.372702, 7.935639, 22.023809], [7.855217, 4.592853, 0.506105], [10.083008, 5.867845, 1.425578], [12.302447, 7.166563, 2.339238], [7.92111, 4.605794, 3.344487], [10.083284, 6.032908, 3.833254], [12.287449, 6.96588, 5.149348], [7.889658, 6.787322, 16.080672], [7.893916, 4.206278, 15.353614], [10.113784, 5.50143, 14.4256], [7.892851, 6.779852, 13.491778], [7.8875, 4.21484, 12.590508], [10.115778, 5.499699, 11.671666], [7.89335, 6.781535, 10.743495], [7.892166, 4.211835, 9.835327], [10.114168, 5.498139, 8.897737], [7.909779, 6.762777, 7.997109], [7.906775, 4.229133, 7.048599], [10.112718, 5.49513, 6.136758]]}, "relaxed_by_dft_angstrom": {"symbols": ["Mo", "Mo", "Mo", "Mo", "Mo", "Mo", "Mo", "Mo", "Mo", "Mo", "Mo", "Mo", "Mo", "Mo", "Mo", "Mo", "Mo", "Mo", "Mo", "Mo", "Mo", "Mo", "Mo", "Mo", "Mo", "Mo", "Mo", "Mo", "Mo", "Mo", "Mo", "Mo", "Mo", "Mo", "Mo", "Mo", "Mo", "Mo", "Mo", "Mo", "Mo", "Mo", "Mo", "Mo", "Mo", "Mo", "Mo", "Mo", "Mo", "Mo", "Mo", "Mo", "Mo", "Mo", "Mo", "Mo", "Mo", "Mo", "Mo", "Mo", "Mo", "Mo", "Mo", "Mo", "Mo", "Mo", "Mo", "Mo", "Mo", "Mo", "Mo", "Mo", "Mo", "Mo", "Mo", "Mo", "Mo", "Mo", "Mo", "Mo", "Mo", "Mo", "P", "Mo", "Mo", "Mo", "Mo", "Mo", "Mo", "Mo", "Mo", "Mo", "Mo", "Mo", "Mo", "Mo"], "cell": [[8.912657, 0.0, 0.0], [4.456328, 7.718587, 0.0], [-1.931076, 0.771859, 22.430559]], "positions": [[-0.895114, 1.57296, 17.303955], [1.455418, 2.798723, 18.527201], [3.679078, 4.089048, 19.251143], [-0.766212, 1.513248, 20.191401], [1.448339, 2.806525, 21.120678], [3.688617, 4.09153, 22.025381], [1.165061, 0.739093, 0.534181], [3.385668, 2.032698, 1.401991], [5.621089, 3.353299, 2.309386], [1.165844, 0.718898, 3.309746], [3.417136, 2.053382, 3.97675], [5.640307, 3.124982, 5.132371], [1.211225, 2.918769, 16.086788], [5.672939, 8.061872, 15.348285], [3.431744, 1.6354, 14.423831], [1.212782, 2.916825, 13.493373], [5.661064, 8.063992, 12.589658], [3.433532, 1.62853, 11.676265], [1.205581, 2.921997, 10.749133], [1.205419, 0.337595, 9.833129], [3.426607, 1.641533, 8.949127], [1.206748, 2.92841, 7.996911], [1.20386, 0.343546, 7.082075], [3.436768, 1.596131, 6.379171], [1.332367, 5.431304, 17.304043], [3.686267, 6.661739, 18.526662], [5.906241, 7.949447, 19.255933], [1.46193, 5.373574, 20.18135], [3.680416, 6.664942, 21.119962], [5.91772, 7.949631, 22.018444], [3.390079, 4.608073, 0.502072], [5.620794, 5.877007, 1.404443], [7.862072, 7.179735, 2.359493], [3.329603, 4.624444, 3.319812], [5.620355, 5.875903, 3.983679], [7.931715, 6.955706, 5.158751], [3.439359, 6.778169, 16.084586], [3.446501, 4.202572, 15.352557], [5.661198, 5.493276, 14.422976], [3.440759, 6.773998, 13.494068], [3.433675, 4.20636, 12.590908], [5.661922, 5.489819, 11.677696], [3.426484, 6.773455, 10.744809], [3.428644, 4.199093, 9.836999], [5.660998, 5.493538, 8.94689], [3.409333, 6.741844, 7.993538], [3.428946, 4.206576, 7.030635], [5.665208, 5.510715, 6.392356], [3.562245, 1.572309, 17.307243], [5.914986, 2.800088, 18.526059], [8.134403, 4.092935, 19.250882], [3.690256, 1.512361, 20.177729], [5.914767, 2.804973, 21.120487], [8.145893, 4.089169, 22.022779], [5.619952, 0.758473, 0.488812], [7.857282, 2.033022, 1.402112], [10.075183, 3.312906, 2.36058], [5.619761, 0.757484, 3.257682], [7.827507, 2.05268, 3.976049], [10.099119, 3.019554, 5.208152], [5.667626, 2.91784, 16.083815], [10.130511, 8.061396, 15.347135], [7.892089, 1.635351, 14.423502], [5.668331, 2.917141, 13.492635], [10.118662, 8.064998, 12.594724], [7.889972, 1.628074, 11.676894], [5.661893, 2.916498, 10.750018], [5.662275, 0.33271, 9.837101], [7.896068, 1.641417, 8.94968], [5.660943, 2.911025, 8.011067], [5.662309, 0.346524, 7.112587], [7.886165, 1.600878, 6.378447], [5.791899, 5.432137, 17.309944], [8.140476, 6.660838, 18.511767], [10.363587, 7.949822, 19.251333], [5.918235, 5.372776, 20.182538], [8.138067, 6.666249, 21.102261], [10.372764, 7.94952, 22.019757], [7.850874, 4.608296, 0.501512], [10.075782, 5.889284, 1.371828], [12.289544, 7.180835, 2.358067], [7.91148, 4.626461, 3.321473], [10.085914, 6.058001, 3.810507], [12.271666, 6.960155, 5.156158], [7.89558, 6.778502, 16.074849], [7.901417, 4.200692, 15.351392], [10.118636, 5.492353, 14.422987], [7.89695, 6.774198, 13.490056], [7.889532, 4.206148, 12.591046], [10.118612, 5.490329, 11.669769], [7.897579, 6.773117, 10.745472], [7.895551, 4.198677, 9.83754], [10.11796, 5.48006, 8.905662], [7.915566, 6.742358, 7.996015], [7.89223, 4.204193, 7.037101], [10.11303, 5.482441, 6.141063]]}}, {"cell": "clean Σ5(310) tilt boundary", "k_mesh": [4, 3, 2], "energy_eV": -536478.7036538422, "stress_GPa": [[3.341, 0.0, -0.0], [0.0, 1.9473, -0.0], [-0.0, -0.0, 0.4191]], "total_site_moment_bohr_magnetons": 0.0, "start_made_by": "relaxation in the learned potential PET-OMat", "start_angstrom": {"symbols": ["Mo", "Mo", "Mo", "Mo", "Mo", "Mo", "Mo", "Mo", "Mo", "Mo", "Mo", "Mo", "Mo", "Mo", "Mo", "Mo", "Mo", "Mo", "Mo", "Mo", "Mo", "Mo", "Mo", "Mo", "Mo", "Mo", "Mo", "Mo", "Mo", "Mo", "Mo", "Mo", "Mo", "Mo", "Mo", "Mo", "Mo", "Mo", "Mo", "Mo", "Mo", "Mo", "Mo", "Mo", "Mo", "Mo", "Mo", "Mo", "Mo", "Mo", "Mo", "Mo", "Mo", "Mo", "Mo", "Mo", "Mo", "Mo", "Mo", "Mo", "Mo", "Mo", "Mo", "Mo", "Mo", "Mo", "Mo", "Mo", "Mo", "Mo", "Mo", "Mo", "Mo", "Mo", "Mo", "Mo", "Mo", "Mo", "Mo", "Mo", "Mo", "Mo", "Mo", "Mo", "Mo", "Mo", "Mo", "Mo", "Mo", "Mo", "Mo", "Mo", "Mo", "Mo", "Mo", "Mo", "Mo", "Mo", "Mo", "Mo", "Mo", "Mo", "Mo", "Mo", "Mo", "Mo", "Mo", "Mo"], "cell": [[9.4533, 0.0, 0.0], [0.0, 9.964653, 0.0], [0.0, 0.0, 18.447028]], "positions": [[1.595761, 3.231498, 14.533209], [3.253524, 1.236072, 15.439747], [3.229547, 4.246029, 16.446156], [1.664673, 2.236497, 17.459469], [0.089123, 0.262707, 18.42249], [3.229547, 3.235501, 0.988775], [1.677974, 1.263132, 1.995184], [1.595761, 4.250032, 2.901722], [3.5426, 2.213315, 4.105708], [1.96705, 0.285889, 13.329222], [2.338338, 3.231498, 12.125236], [0.680576, 1.236072, 11.218698], [3.855652, 4.246029, 10.212289], [2.269427, 2.236497, 9.198976], [0.693877, 0.262707, 8.235955], [3.855652, 3.235501, 7.222642], [2.256126, 1.263132, 6.216233], [2.338338, 4.250032, 5.309695], [3.171311, 8.213825, 14.533209], [4.829074, 6.218399, 15.439747], [4.805097, 9.228356, 16.446156], [3.240223, 7.218823, 17.459469], [1.664673, 5.245033, 18.42249], [4.805097, 8.217828, 0.988775], [3.253524, 6.245458, 1.995184], [3.171311, 9.232358, 2.901722], [5.11815, 7.195641, 4.105708], [3.5426, 5.268216, 13.329222], [3.913888, 8.213825, 12.125236], [2.256126, 6.218399, 11.218698], [5.431202, 9.228356, 10.212289], [3.844977, 7.218823, 9.198976], [2.269427, 5.245033, 8.235955], [5.431202, 8.217828, 7.222642], [3.831676, 6.245458, 6.216233], [3.913888, 9.232358, 5.309695], [4.746861, 3.231498, 14.533209], [6.404624, 1.236072, 15.439747], [6.380647, 4.246029, 16.446156], [4.815773, 2.236497, 17.459469], [3.240223, 0.262707, 18.42249], [6.380647, 3.235501, 0.988775], [4.829074, 1.263132, 1.995184], [4.746861, 4.250032, 2.901722], [6.6937, 2.213315, 4.105708], [5.11815, 0.285889, 13.329222], [5.489438, 3.231498, 12.125236], [3.831676, 1.236072, 11.218698], [7.006752, 4.246029, 10.212289], [5.420527, 2.236497, 9.198976], [3.844977, 0.262707, 8.235955], [7.006752, 3.235501, 7.222642], [5.407226, 1.263132, 6.216233], [5.489438, 4.250032, 5.309695], [6.322411, 8.213825, 14.533209], [7.980174, 6.218399, 15.439747], [7.956197, 9.228356, 16.446156], [6.391323, 7.218823, 17.459469], [4.815773, 5.245033, 18.42249], [7.956197, 8.217828, 0.988775], [6.404624, 6.245458, 1.995184], [6.322411, 9.232358, 2.901722], [8.26925, 7.195641, 4.105708], [6.6937, 5.268216, 13.329222], [7.064988, 8.213825, 12.125236], [5.407226, 6.218399, 11.218698], [8.582302, 9.228356, 10.212289], [6.996077, 7.218823, 9.198976], [5.420527, 5.245033, 8.235955], [8.582302, 8.217828, 7.222642], [6.982776, 6.245458, 6.216233], [7.064988, 9.232358, 5.309695], [7.897961, 3.231498, 14.533209], [0.102424, 1.236072, 15.439747], [0.078447, 4.246029, 16.446156], [7.966873, 2.236497, 17.459469], [6.391323, 0.262707, 18.42249], [0.078447, 3.235501, 0.988775], [7.980174, 1.263132, 1.995184], [7.897961, 4.250032, 2.901722], [0.3915, 2.213315, 4.105708], [8.26925, 0.285889, 13.329222], [8.640538, 3.231498, 12.125236], [6.982776, 1.236072, 11.218698], [0.704552, 4.246029, 10.212289], [8.571627, 2.236497, 9.198976], [6.996077, 0.262707, 8.235955], [0.704552, 3.235501, 7.222642], [8.558326, 1.263132, 6.216233], [8.640538, 4.250032, 5.309695], [0.020211, 8.213825, 14.533209], [1.677974, 6.218399, 15.439747], [1.653997, 9.228356, 16.446156], [0.089123, 7.218823, 17.459469], [7.966873, 5.245033, 18.42249], [1.653997, 8.217828, 0.988775], [0.102424, 6.245458, 1.995184], [0.020211, 9.232358, 2.901722], [1.96705, 7.195641, 4.105708], [0.3915, 5.268216, 13.329222], [0.762788, 8.213825, 12.125236], [8.558326, 6.218399, 11.218698], [2.280102, 9.228356, 10.212289], [0.693877, 7.218823, 9.198976], [8.571627, 5.245033, 8.235955], [2.280102, 8.217828, 7.222642], [0.680576, 6.245458, 6.216233], [0.762788, 9.232358, 5.309695]]}, "relaxed_by_dft_angstrom": {"symbols": ["Mo", "Mo", "Mo", "Mo", "Mo", "Mo", "Mo", "Mo", "Mo", "Mo", "Mo", "Mo", "Mo", "Mo", "Mo", "Mo", "Mo", "Mo", "Mo", "Mo", "Mo", "Mo", "Mo", "Mo", "Mo", "Mo", "Mo", "Mo", "Mo", "Mo", "Mo", "Mo", "Mo", "Mo", "Mo", "Mo", "Mo", "Mo", "Mo", "Mo", "Mo", "Mo", "Mo", "Mo", "Mo", "Mo", "Mo", "Mo", "Mo", "Mo", "Mo", "Mo", "Mo", "Mo", "Mo", "Mo", "Mo", "Mo", "Mo", "Mo", "Mo", "Mo", "Mo", "Mo", "Mo", "Mo", "Mo", "Mo", "Mo", "Mo", "Mo", "Mo", "Mo", "Mo", "Mo", "Mo", "Mo", "Mo", "Mo", "Mo", "Mo", "Mo", "Mo", "Mo", "Mo", "Mo", "Mo", "Mo", "Mo", "Mo", "Mo", "Mo", "Mo", "Mo", "Mo", "Mo", "Mo", "Mo", "Mo", "Mo", "Mo", "Mo", "Mo", "Mo", "Mo", "Mo", "Mo", "Mo"], "cell": [[9.4533, 0.0, 0.0], [0.0, 9.964653, 0.0], [0.0, 0.0, 18.447028]], "positions": [[1.545399, 3.231397, 14.525687], [3.215386, 1.236383, 15.444027], [3.210681, 4.246553, 16.451432], [1.638104, 2.239576, 17.453276], [0.062554, 0.259628, 18.428683], [3.210681, 3.234977, 0.983498], [1.639836, 1.262821, 1.990903], [1.545399, 4.250133, 2.909244], [3.5426, 2.216938, 4.105708], [1.96705, 0.282266, 13.329222], [2.388701, 3.231397, 12.132758], [0.718713, 1.236383, 11.214417], [3.874518, 4.246553, 10.207012], [2.295996, 2.239576, 9.205169], [0.720446, 0.259628, 8.229762], [3.874518, 3.234977, 7.227918], [2.294263, 1.262821, 6.220513], [2.388701, 4.250133, 5.302173], [3.120949, 8.213724, 14.525687], [4.790936, 6.218709, 15.444027], [4.786231, 9.22888, 16.451432], [3.213654, 7.221902, 17.453276], [1.638104, 5.241955, 18.428683], [4.786231, 8.217304, 0.983498], [3.215386, 6.245147, 1.990903], [3.120949, 9.23246, 2.909244], [5.11815, 7.199264, 4.105708], [3.5426, 5.264593, 13.329222], [3.964251, 8.213724, 12.132758], [2.294263, 6.218709, 11.214417], [5.450068, 9.22888, 10.207012], [3.871546, 7.221902, 9.205169], [2.295996, 5.241955, 8.229762], [5.450068, 8.217304, 7.227918], [3.869813, 6.245147, 6.220513], [3.964251, 9.23246, 5.302173], [4.696499, 3.231397, 14.525687], [6.366486, 1.236383, 15.444027], [6.361781, 4.246553, 16.451432], [4.789204, 2.239576, 17.453276], [3.213654, 0.259628, 18.428683], [6.361781, 3.234977, 0.983498], [4.790936, 1.262821, 1.990903], [4.696499, 4.250133, 2.909244], [6.6937, 2.216938, 4.105708], [5.11815, 0.282266, 13.329222], [5.539801, 3.231397, 12.132758], [3.869813, 1.236383, 11.214417], [7.025618, 4.246553, 10.207012], [5.447096, 2.239576, 9.205169], [3.871546, 0.259628, 8.229762], [7.025618, 3.234977, 7.227918], [5.445363, 1.262821, 6.220513], [5.539801, 4.250133, 5.302173], [6.272049, 8.213724, 14.525687], [7.942036, 6.218709, 15.444027], [7.937331, 9.22888, 16.451432], [6.364754, 7.221902, 17.453276], [4.789204, 5.241955, 18.428683], [7.937331, 8.217304, 0.983498], [6.366486, 6.245147, 1.990903], [6.272049, 9.23246, 2.909244], [8.26925, 7.199264, 4.105708], [6.6937, 5.264593, 13.329222], [7.115351, 8.213724, 12.132758], [5.445363, 6.218709, 11.214417], [8.601168, 9.22888, 10.207012], [7.022646, 7.221902, 9.205169], [5.447096, 5.241955, 8.229762], [8.601168, 8.217304, 7.227918], [7.020913, 6.245147, 6.220513], [7.115351, 9.23246, 5.302173], [7.847599, 3.231397, 14.525687], [0.064286, 1.236383, 15.444027], [0.059581, 4.246553, 16.451432], [7.940304, 2.239576, 17.453276], [6.364754, 0.259628, 18.428683], [0.059581, 3.234977, 0.983498], [7.942036, 1.262821, 1.990903], [7.847599, 4.250133, 2.909244], [0.3915, 2.216938, 4.105708], [8.26925, 0.282266, 13.329222], [8.690901, 3.231397, 12.132758], [7.020913, 1.236383, 11.214417], [0.723418, 4.246553, 10.207012], [8.598196, 2.239576, 9.205169], [7.022646, 0.259628, 8.229762], [0.723418, 3.234977, 7.227918], [8.596463, 1.262821, 6.220513], [8.690901, 4.250133, 5.302173], [-0.030151, 8.213724, 14.525687], [1.639836, 6.218709, 15.444027], [1.635131, 9.22888, 16.451432], [0.062554, 7.221902, 17.453276], [7.940304, 5.241955, 18.428683], [1.635131, 8.217304, 0.983498], [0.064286, 6.245147, 1.990903], [-0.030151, 9.23246, 2.909244], [1.96705, 7.199264, 4.105708], [0.3915, 5.264593, 13.329222], [0.813151, 8.213724, 12.132758], [8.596463, 6.218709, 11.214417], [2.298968, 9.22888, 10.207012], [0.720446, 7.221902, 9.205169], [8.598196, 5.241955, 8.229762], [2.298968, 8.217304, 7.227918], [0.718713, 6.245147, 6.220513], [0.813151, 9.23246, 5.302173]]}}, {"cell": "Σ5(310) tilt boundary with one P", "site": "interstitial, 8 neighbours at 2.34–2.53 Å and the next at 3.17", "energy_from_the_grain_eV": -1.718, "k_mesh": [4, 3, 2], "energy_eV": -537239.4563833779, "stress_GPa": [[1.8146, -0.0, 0.7982], [-0.0, 0.8749, -0.0], [0.7982, -0.0, -1.8648]], "total_site_moment_bohr_magnetons": 0.0, "start_made_by": "relaxation in the learned potential PET-OMat", "start_angstrom": {"symbols": ["Mo", "Mo", "Mo", "Mo", "Mo", "Mo", "Mo", "Mo", "Mo", "Mo", "Mo", "Mo", "Mo", "Mo", "Mo", "Mo", "Mo", "Mo", "Mo", "Mo", "Mo", "Mo", "Mo", "Mo", "Mo", "Mo", "Mo", "Mo", "Mo", "Mo", "Mo", "Mo", "Mo", "Mo", "Mo", "Mo", "Mo", "Mo", "Mo", "Mo", "Mo", "Mo", "Mo", "Mo", "Mo", "Mo", "Mo", "Mo", "Mo", "Mo", "Mo", "Mo", "Mo", "Mo", "Mo", "Mo", "Mo", "Mo", "Mo", "Mo", "Mo", "Mo", "Mo", "Mo", "Mo", "Mo", "Mo", "Mo", "Mo", "Mo", "Mo", "Mo", "Mo", "Mo", "Mo", "Mo", "Mo", "Mo", "Mo", "Mo", "Mo", "Mo", "Mo", "Mo", "Mo", "Mo", "Mo", "Mo", "Mo", "Mo", "Mo", "Mo", "Mo", "Mo", "Mo", "Mo", "Mo", "Mo", "Mo", "Mo", "Mo", "Mo", "Mo", "Mo", "Mo", "Mo", "Mo", "Mo", "P"], "cell": [[9.4533, 0.0, 0.0], [0.0, 9.964653, 0.0], [0.0, 0.0, 18.447028]], "positions": [[1.571209, 3.237506, 14.532311], [3.245537, 1.242458, 15.434414], [3.243792, 4.253487, 16.447211], [1.685585, 2.245343, 17.4492], [0.125435, 0.268113, 18.409825], [3.250115, 3.253483, 0.970577], [1.708921, 1.258491, 1.995546], [1.580983, 4.25821, 2.908944], [3.486658, 2.263383, 4.13635], [1.966687, 0.28504, 13.335948], [2.363632, 3.239032, 12.142904], [0.688828, 1.243505, 11.23677], [3.842617, 4.25196, 10.227528], [2.250208, 2.247968, 9.234455], [0.660284, 0.268113, 8.259546], [3.817834, 3.253569, 7.261415], [2.206558, 1.288437, 6.268802], [2.332169, 4.282239, 5.327275], [3.145359, 8.217864, 14.530547], [4.819386, 6.222498, 15.435919], [4.82314, 9.236821, 16.437467], [3.254289, 7.222655, 17.445654], [1.683158, 5.247819, 18.426076], [4.843495, 8.204735, 0.932288], [3.254103, 6.251296, 1.999948], [3.232879, 9.220833, 2.90063], [5.119509, 7.185689, 4.111171], [3.542927, 5.271254, 13.335605], [3.941202, 8.215812, 12.145189], [2.265065, 6.222688, 11.236014], [5.415877, 9.236821, 10.231903], [3.828893, 7.219101, 9.241365], [2.251736, 5.24265, 8.256304], [5.395522, 8.204735, 7.290054], [3.837656, 6.240426, 6.251792], [3.755891, 9.141363, 5.480249], [4.718179, 3.239472, 14.523854], [6.399287, 1.244842, 15.422455], [6.3964, 4.25196, 16.441842], [4.833827, 2.253218, 17.421028], [3.261215, 0.263489, 18.410975], [6.421182, 3.253569, 0.960927], [4.860703, 1.305346, 1.848018], [4.737538, 4.267976, 2.90187], [6.752359, 2.263383, 4.085993], [5.119509, 0.283047, 13.334685], [5.52084, 3.239472, 12.145517], [3.839731, 1.244842, 11.246915], [6.995224, 4.253487, 10.222159], [5.405192, 2.253218, 9.248343], [3.809563, 0.267696, 8.293678], [6.988901, 3.253483, 7.251765], [5.378315, 1.305346, 6.374324], [5.501481, 4.267976, 5.320473], [6.297816, 8.215812, 14.524182], [7.973953, 6.222688, 15.433356], [7.979392, 9.236891, 16.43022], [6.410126, 7.219101, 17.428006], [4.83068, 5.241611, 18.417668], [8.036356, 8.197775, 0.914073], [6.401362, 6.240426, 1.97055], [6.483128, 9.141363, 2.742094], [8.280226, 7.2147, 4.107666], [6.696091, 5.271254, 13.333766], [7.093659, 8.217864, 12.138824], [5.419632, 6.222498, 11.233451], [8.564583, 9.234035, 10.223058], [6.984729, 7.222655, 9.223717], [5.408339, 5.241611, 8.251703], [8.539245, 8.219359, 7.245572], [6.984914, 6.251296, 6.222394], [7.006139, 9.220833, 5.321713], [7.875387, 3.239032, 14.526467], [0.096889, 1.243505, 15.4326], [0.09605, 4.251995, 16.446774], [7.98881, 2.247968, 17.434916], [6.429455, 0.267696, 18.375693], [0.113865, 3.246869, 0.975396], [8.03246, 1.288437, 1.95354], [7.90685, 4.282239, 2.895068], [0.392859, 2.206583, 4.111171], [8.272331, 0.28504, 13.333423], [8.66781, 3.237506, 12.13706], [6.993481, 1.242458, 11.234956], [0.689667, 4.251995, 10.222596], [8.553434, 2.245343, 9.220171], [6.977804, 0.263489, 8.258396], [0.671852, 3.246869, 7.246946], [8.530097, 1.258491, 6.226796], [8.658036, 4.25821, 5.313399], [-0.00042, 8.218072, 14.531342], [1.670969, 6.22159, 15.439027], [1.674434, 9.234035, 16.446312], [0.11489, 7.217914, 17.439347], [7.987283, 5.24265, 18.413067], [1.699772, 8.219359, 0.97677], [0.109537, 6.250458, 1.990227], [0.052679, 9.2384, 2.892473], [1.958791, 7.2147, 4.114677], [0.392859, 5.268232, 13.334685], [0.786138, 8.218072, 12.138029], [8.568048, 6.22159, 11.230343], [2.259625, 9.236891, 10.23915], [0.670829, 7.217914, 9.230024], [8.555861, 5.247819, 8.243295], [2.202661, 8.197775, 7.308269], [0.67618, 6.250458, 6.232115], [0.73304, 9.2384, 5.32987], [5.119509, 0.449651, 4.111171]]}, "relaxed_by_dft_angstrom": {"symbols": ["Mo", "Mo", "Mo", "Mo", "Mo", "Mo", "Mo", "Mo", "Mo", "Mo", "Mo", "Mo", "Mo", "Mo", "Mo", "Mo", "Mo", "Mo", "Mo", "Mo", "Mo", "Mo", "Mo", "Mo", "Mo", "Mo", "Mo", "Mo", "Mo", "Mo", "Mo", "Mo", "Mo", "Mo", "Mo", "Mo", "Mo", "Mo", "Mo", "Mo", "Mo", "Mo", "Mo", "Mo", "Mo", "Mo", "Mo", "Mo", "Mo", "Mo", "Mo", "Mo", "Mo", "Mo", "Mo", "Mo", "Mo", "Mo", "Mo", "Mo", "Mo", "Mo", "Mo", "Mo", "Mo", "Mo", "Mo", "Mo", "Mo", "Mo", "Mo", "Mo", "Mo", "Mo", "Mo", "Mo", "Mo", "Mo", "Mo", "Mo", "Mo", "Mo", "Mo", "Mo", "Mo", "Mo", "Mo", "Mo", "Mo", "Mo", "Mo", "Mo", "Mo", "Mo", "Mo", "Mo", "Mo", "Mo", "Mo", "Mo", "Mo", "Mo", "Mo", "Mo", "Mo", "Mo", "Mo", "Mo", "P"], "cell": [[9.4533, 0.0, 0.0], [0.0, 9.964653, 0.0], [0.0, 0.0, 18.447028]], "positions": [[1.569185, 3.241285, 14.531465], [3.248315, 1.243304, 15.427966], [3.241831, 4.251679, 16.445164], [1.685045, 2.245813, 17.444577], [0.125906, 0.266872, 18.402526], [3.247898, 3.25572, 0.97463], [1.714684, 1.264066, 1.987659], [1.584981, 4.257413, 2.915374], [3.478053, 2.246824, 4.131962], [1.965674, 0.290552, 13.336011], [2.366119, 3.241905, 12.148144], [0.686179, 1.245126, 11.237968], [3.84405, 4.250069, 10.228627], [2.254327, 2.246035, 9.240315], [0.659812, 0.266872, 8.266845], [3.821647, 3.250706, 7.255255], [2.204745, 1.285365, 6.282186], [2.330095, 4.279686, 5.334744], [3.145311, 8.217137, 14.527364], [4.823252, 6.222477, 15.436708], [4.820801, 9.23843, 16.429641], [3.255559, 7.219737, 17.442888], [1.683296, 5.246215, 18.424318], [4.843639, 8.211005, 0.927687], [3.256407, 6.253263, 2.00071], [3.251453, 9.227195, 2.885549], [5.119509, 7.238539, 4.111171], [3.543429, 5.276013, 13.334251], [3.94266, 8.213702, 12.145351], [2.261191, 6.221266, 11.237924], [5.418217, 9.23843, 10.23973], [3.828705, 7.214348, 9.237682], [2.251728, 5.244503, 8.25956], [5.395379, 8.211005, 7.294656], [3.840579, 6.232525, 6.247565], [3.722574, 9.135672, 5.494912], [4.716086, 3.241734, 14.522561], [6.40214, 1.245045, 15.416493], [6.394968, 4.250069, 16.440743], [4.831398, 2.250941, 17.420251], [3.261813, 0.268298, 18.40065], [6.417371, 3.250706, 0.967087], [4.8698, 1.304901, 1.854683], [4.740585, 4.262125, 2.898984], [6.760965, 2.246824, 4.09038], [5.119509, 0.281229, 13.334685], [5.522932, 3.241734, 12.14681], [3.836878, 1.245045, 11.252878], [6.997187, 4.251679, 10.224207], [5.40762, 2.250941, 9.24912], [3.810102, 0.264378, 8.299365], [6.99112, 3.25572, 7.247713], [5.369218, 1.304901, 6.36766], [5.498433, 4.262125, 5.323358], [6.296358, 8.213702, 14.52402], [7.977827, 6.221266, 15.431446], [7.977108, 9.234839, 16.423857], [6.410313, 7.214348, 17.431689], [4.828901, 5.241891, 18.414994], [8.035607, 8.189971, 0.910427], [6.398439, 6.232525, 1.974777], [6.516444, 9.135672, 2.727431], [8.278917, 7.225555, 4.112415], [6.695589, 5.276013, 13.33512], [7.093707, 8.217137, 12.142007], [5.415766, 6.222477, 11.232662], [8.568482, 9.234567, 10.231074], [6.983459, 7.219737, 9.226483], [5.410116, 5.241891, 8.254376], [8.541306, 8.221498, 7.246747], [6.982611, 6.253263, 6.221633], [6.987565, 9.227195, 5.336794], [7.872899, 3.241905, 14.521227], [0.099539, 1.245126, 15.431403], [0.095304, 4.250957, 16.444602], [7.984691, 2.246035, 17.429055], [6.428916, 0.264378, 18.370006], [0.110911, 3.248865, 0.977299], [8.034273, 1.285365, 1.940156], [7.908923, 4.279686, 2.887599], [0.392859, 2.194157, 4.111171], [8.273343, 0.290552, 13.333359], [8.669833, 3.241285, 12.137906], [6.990703, 1.243304, 11.241404], [0.690413, 4.250957, 10.224768], [8.553973, 2.245813, 9.224794], [6.977205, 0.268298, 8.268721], [0.674807, 3.248865, 7.245043], [8.524334, 1.264066, 6.234684], [8.654037, 4.257413, 5.306969], [-0.004913, 8.220357, 14.527992], [1.673841, 6.221009, 15.439343], [1.670536, 9.234567, 16.438297], [0.115243, 7.218825, 17.435763], [7.987289, 5.244503, 18.40981], [1.697712, 8.221498, 0.975595], [0.11141, 6.249811, 1.991803], [0.05349, 9.233039, 2.890933], [1.960101, 7.225555, 4.109928], [0.392859, 5.273189, 13.334685], [0.790631, 8.220357, 12.141379], [8.565176, 6.221009, 11.230027], [2.26191, 9.234839, 10.245513], [0.670475, 7.218825, 9.233608], [8.555722, 5.246215, 8.245053], [2.203411, 8.189971, 7.311916], [0.674308, 6.249811, 6.23054], [0.732228, 9.233039, 5.33141], [5.119509, 0.440553, 4.111171]]}}, {"cell": "clean Σ5(210) tilt boundary", "k_mesh": [4, 5, 2], "energy_eV": -417259.3642981963, "stress_GPa": [[2.1112, -0.0, -0.0], [-0.0, 2.8849, 0.6803], [-0.0, 0.6803, 0.0646]], "total_site_moment_bohr_magnetons": 0.0, "start_made_by": "relaxation in the learned potential PET-OMat", "start_angstrom": {"symbols": ["Mo", "Mo", "Mo", "Mo", "Mo", "Mo", "Mo", "Mo", "Mo", "Mo", "Mo", "Mo", "Mo", "Mo", "Mo", "Mo", "Mo", "Mo", "Mo", "Mo", "Mo", "Mo", "Mo", "Mo", "Mo", "Mo", "Mo", "Mo", "Mo", "Mo", "Mo", "Mo", "Mo", "Mo", "Mo", "Mo", "Mo", "Mo", "Mo", "Mo", "Mo", "Mo", "Mo", "Mo", "Mo", "Mo", "Mo", "Mo", "Mo", "Mo", "Mo", "Mo", "Mo", "Mo", "Mo", "Mo", "Mo", "Mo", "Mo", "Mo", "Mo", "Mo", "Mo", "Mo", "Mo", "Mo", "Mo", "Mo", "Mo", "Mo", "Mo", "Mo", "Mo", "Mo", "Mo", "Mo", "Mo", "Mo", "Mo", "Mo", "Mo", "Mo", "Mo", "Mo"], "cell": [[9.4533, 0.0, 0.0], [0.0, 7.046074, -0.0], [0.0, -3.053299, 20.233088]], "positions": [[2.997783, 3.640136, 15.778866], [1.420515, 1.489416, 16.31053], [2.972782, -0.55738, 17.06934], [1.408091, 4.330616, 17.81642], [2.986838, 2.212335, 18.487894], [1.411616, 0.116367, 19.184777], [2.984653, -1.9943, 19.892651], [1.409103, 5.977842, 0.371061], [2.987166, 3.867176, 1.078935], [1.411288, 1.771207, 1.775817], [2.983641, -0.347074, 2.447291], [1.397232, 4.540922, 3.194372], [2.996065, 2.494126, 3.953182], [1.422233, 0.343406, 4.484846], [1.345103, -1.209489, 15.034734], [1.476311, 3.193314, 13.77445], [9.368434, 0.974636, 13.608447], [1.586668, -1.137845, 12.573951], [9.403434, 3.758377, 11.776877], [1.529087, 1.619054, 11.233586], [9.423526, -0.430827, 10.546249], [1.545776, 4.414369, 9.717463], [9.406837, 2.364488, 9.030125], [1.525684, 0.225165, 8.486834], [0.011118, 5.121387, 7.689761], [1.490684, 3.008906, 6.655264], [9.354061, 0.790228, 6.489261], [2.920653, 5.193031, 5.228978], [6.148883, 3.640136, 15.778866], [4.571615, 1.489416, 16.31053], [6.123882, -0.55738, 17.06934], [4.559191, 4.330616, 17.81642], [6.137938, 2.212335, 18.487894], [4.562716, 0.116367, 19.184777], [6.135753, -1.9943, 19.892651], [4.560203, 5.977842, 0.371061], [6.138266, 3.867176, 1.078935], [4.562388, 1.771207, 1.775817], [6.134741, -0.347074, 2.447291], [4.548332, 4.540922, 3.194372], [6.147165, 2.494126, 3.953182], [4.573333, 0.343406, 4.484846], [4.496203, -1.209489, 15.034734], [4.627411, 3.193314, 13.77445], [3.066234, 0.974636, 13.608447], [4.737768, -1.137845, 12.573951], [3.101234, 3.758377, 11.776877], [4.680187, 1.619054, 11.233586], [3.121326, -0.430827, 10.546249], [4.696876, 4.414369, 9.717463], [3.104637, 2.364488, 9.030125], [4.676784, 0.225165, 8.486834], [3.162218, 5.121387, 7.689761], [4.641784, 3.008906, 6.655264], [3.051861, 0.790228, 6.489261], [6.071753, 5.193031, 5.228978], [9.299983, 3.640136, 15.778866], [7.722715, 1.489416, 16.31053], [9.274982, -0.55738, 17.06934], [7.710291, 4.330616, 17.81642], [9.289038, 2.212335, 18.487894], [7.713816, 0.116367, 19.184777], [9.286853, -1.9943, 19.892651], [7.711303, 5.977842, 0.371061], [9.289366, 3.867176, 1.078935], [7.713488, 1.771207, 1.775817], [9.285841, -0.347074, 2.447291], [7.699432, 4.540922, 3.194372], [9.298265, 2.494126, 3.953182], [7.724433, 0.343406, 4.484846], [7.647303, -1.209489, 15.034734], [7.778511, 3.193314, 13.77445], [6.217334, 0.974636, 13.608447], [7.888868, -1.137845, 12.573951], [6.252334, 3.758377, 11.776877], [7.831287, 1.619054, 11.233586], [6.272426, -0.430827, 10.546249], [7.847976, 4.414369, 9.717463], [6.255737, 2.364488, 9.030125], [7.827884, 0.225165, 8.486834], [6.313318, 5.121387, 7.689761], [7.792884, 3.008906, 6.655264], [6.202961, 0.790228, 6.489261], [9.222853, 5.193031, 5.228978]]}, "relaxed_by_dft_angstrom": {"symbols": ["Mo", "Mo", "Mo", "Mo", "Mo", "Mo", "Mo", "Mo", "Mo", "Mo", "Mo", "Mo", "Mo", "Mo", "Mo", "Mo", "Mo", "Mo", "Mo", "Mo", "Mo", "Mo", "Mo", "Mo", "Mo", "Mo", "Mo", "Mo", "Mo", "Mo", "Mo", "Mo", "Mo", "Mo", "Mo", "Mo", "Mo", "Mo", "Mo", "Mo", "Mo", "Mo", "Mo", "Mo", "Mo", "Mo", "Mo", "Mo", "Mo", "Mo", "Mo", "Mo", "Mo", "Mo", "Mo", "Mo", "Mo", "Mo", "Mo", "Mo", "Mo", "Mo", "Mo", "Mo", "Mo", "Mo", "Mo", "Mo", "Mo", "Mo", "Mo", "Mo", "Mo", "Mo", "Mo", "Mo", "Mo", "Mo", "Mo", "Mo", "Mo", "Mo", "Mo", "Mo"], "cell": [[9.4533, 0.0, 0.0], [0.0, 7.046074, 0.0], [0.0, -3.053299, 20.233088]], "positions": [[2.954539, 3.603822, 15.80185], [1.395892, 1.450351, 16.31299], [2.915157, -0.58458, 17.067866], [1.364966, 4.325785, 17.814678], [2.950247, 2.198098, 18.488725], [1.375812, 0.106427, 19.184645], [2.944017, -1.994581, 19.902513], [1.368467, 5.978123, 0.361198], [2.951362, 3.877115, 1.079066], [1.374697, 1.785444, 1.774987], [2.940516, -0.342243, 2.449033], [1.339607, 4.568123, 3.195846], [2.971442, 2.533191, 3.950722], [1.378989, 0.37972, 4.461862], [1.226199, -1.214053, 15.004457], [1.498674, 3.257589, 13.785637], [9.393061, 1.011698, 13.588055], [1.709827, -1.13447, 12.574357], [9.481789, 3.753177, 11.771745], [1.596245, 1.622353, 11.228971], [9.508416, -0.436899, 10.548384], [1.630666, 4.420441, 9.715327], [9.473995, 2.361189, 9.034741], [1.604039, 0.230365, 8.491966], [0.134277, 5.118012, 7.689355], [1.515311, 2.971844, 6.675657], [9.376424, 0.725953, 6.478075], [2.801749, 5.197595, 5.259254], [6.105639, 3.603822, 15.80185], [4.546992, 1.450351, 16.31299], [6.066257, -0.58458, 17.067866], [4.516066, 4.325785, 17.814678], [6.101347, 2.198098, 18.488725], [4.526912, 0.106427, 19.184645], [6.095117, -1.994581, 19.902513], [4.519567, 5.978123, 0.361198], [6.102462, 3.877115, 1.079066], [4.525797, 1.785444, 1.774987], [6.091616, -0.342243, 2.449033], [4.490707, 4.568123, 3.195846], [6.122542, 2.533191, 3.950722], [4.530089, 0.37972, 4.461862], [4.377299, -1.214053, 15.004457], [4.649774, 3.257589, 13.785637], [3.090861, 1.011698, 13.588055], [4.860927, -1.13447, 12.574357], [3.179589, 3.753177, 11.771745], [4.747345, 1.622353, 11.228971], [3.206216, -0.436899, 10.548384], [4.781766, 4.420441, 9.715327], [3.171795, 2.361189, 9.034741], [4.755139, 0.230365, 8.491966], [3.285377, 5.118012, 7.689355], [4.666411, 2.971844, 6.675657], [3.074224, 0.725953, 6.478075], [5.952849, 5.197595, 5.259254], [9.256739, 3.603822, 15.80185], [7.698092, 1.450351, 16.31299], [9.217357, -0.58458, 17.067866], [7.667166, 4.325785, 17.814678], [9.252447, 2.198098, 18.488725], [7.678012, 0.106427, 19.184645], [9.246217, -1.994581, 19.902513], [7.670667, 5.978123, 0.361198], [9.253562, 3.877115, 1.079066], [7.676897, 1.785444, 1.774987], [9.242716, -0.342243, 2.449033], [7.641807, 4.568123, 3.195846], [9.273642, 2.533191, 3.950722], [7.681189, 0.37972, 4.461862], [7.528399, -1.214053, 15.004457], [7.800874, 3.257589, 13.785637], [6.241961, 1.011698, 13.588055], [8.012027, -1.13447, 12.574357], [6.330689, 3.753177, 11.771745], [7.898445, 1.622353, 11.228971], [6.357316, -0.436899, 10.548384], [7.932866, 4.420441, 9.715327], [6.322895, 2.361189, 9.034741], [7.906239, 0.230365, 8.491966], [6.436477, 5.118012, 7.689355], [7.817511, 2.971844, 6.675657], [6.225324, 0.725953, 6.478075], [9.103949, 5.197595, 5.259254]]}}, {"cell": "Σ5(210) tilt boundary with one P", "site": "interstitial, 10 neighbours at 2.40–3.17 Å and the next at 3.90", "energy_from_the_grain_eV": -2.659, "k_mesh": [4, 5, 2], "energy_eV": -418021.0420005663, "stress_GPa": [[0.3077, 0.061, -1.1178], [0.061, 1.6833, 0.9256], [-1.1178, 0.9256, -2.6072]], "total_site_moment_bohr_magnetons": 0.0, "start_made_by": "relaxation in the learned potential PET-OMat", "start_angstrom": {"symbols": ["Mo", "Mo", "Mo", "Mo", "Mo", "Mo", "Mo", "Mo", "Mo", "Mo", "Mo", "Mo", "Mo", "Mo", "Mo", "Mo", "Mo", "Mo", "Mo", "Mo", "Mo", "Mo", "Mo", "Mo", "Mo", "Mo", "Mo", "Mo", "Mo", "Mo", "Mo", "Mo", "Mo", "Mo", "Mo", "Mo", "Mo", "Mo", "Mo", "Mo", "Mo", "Mo", "Mo", "Mo", "Mo", "Mo", "Mo", "Mo", "Mo", "Mo", "Mo", "Mo", "Mo", "Mo", "Mo", "Mo", "Mo", "Mo", "Mo", "Mo", "Mo", "Mo", "Mo", "Mo", "Mo", "Mo", "Mo", "Mo", "Mo", "Mo", "Mo", "Mo", "Mo", "Mo", "Mo", "Mo", "Mo", "Mo", "Mo", "Mo", "Mo", "Mo", "Mo", "Mo", "P"], "cell": [[9.4533, 0.0, 0.0], [0.0, 7.046074, 0.0], [0.0, -3.053299, 20.233088]], "positions": [[2.988621, 3.573231, 15.899063], [1.434385, 1.352855, 16.319083], [2.969829, -0.65859, 16.999205], [1.405097, 4.281184, 17.840782], [2.987944, 2.132215, 18.504415], [1.431703, 0.057376, 19.218895], [2.981205, -2.04794, 19.914471], [1.406613, 5.927257, 0.387321], [2.983788, 3.832176, 1.103173], [1.409492, 1.74062, 1.793851], [2.971727, -0.377051, 2.464765], [1.378026, 4.527534, 3.218068], [2.991647, 2.50756, 3.952846], [1.397208, 0.351089, 4.478243], [0.791575, -1.190971, 14.969665], [1.497242, 3.250715, 13.784412], [9.362905, 1.101218, 13.460289], [1.586532, -1.038966, 12.409591], [9.423548, 3.862105, 11.762987], [1.547584, 1.723993, 11.192104], [9.424811, -0.322666, 10.490858], [1.554922, 4.512589, 9.665069], [9.414464, 2.46819, 9.005021], [1.543209, 0.335732, 8.446988], [0.035891, 5.220345, 7.685734], [1.48241, 3.052146, 6.616023], [9.353331, 0.816844, 6.46173], [2.866085, 5.215112, 5.245691], [6.164105, 3.489892, 15.864675], [4.575198, 1.354715, 16.320212], [6.143951, -0.669382, 17.257956], [4.562515, 4.280843, 17.842023], [6.134212, 2.134221, 18.540347], [4.542645, 0.056954, 19.2193], [6.127362, -2.062048, 19.971918], [4.55165, 5.927124, 0.387995], [6.129509, 3.831763, 1.12324], [4.553594, 1.740462, 1.79437], [6.120459, -0.384007, 2.48285], [4.52622, 4.527338, 3.219588], [6.14093, 2.507098, 3.959916], [4.546504, 0.350962, 4.479347], [5.028669, -1.188825, 14.980064], [4.625914, 3.253266, 13.784489], [3.062437, 0.897339, 14.013987], [4.747741, -1.04024, 12.414634], [3.122465, 3.832708, 11.706182], [4.679243, 1.723377, 11.192039], [3.133506, -0.32888, 10.443888], [4.72051, 4.512631, 9.664985], [3.114762, 2.465906, 8.989575], [4.709234, 0.335675, 8.446945], [3.19881, 5.220774, 7.670267], [4.634273, 3.049261, 6.602178], [3.052314, 0.811131, 6.45482], [6.009834, 5.217032, 5.259079], [9.266448, 3.489537, 15.865854], [7.732042, 1.358048, 16.330445], [9.250189, -0.669839, 17.252792], [7.710221, 4.255197, 17.880009], [9.294728, 2.133684, 18.539788], [7.714594, 0.058784, 19.265436], [9.287963, -2.061703, 19.970973], [7.705729, 5.923208, 0.405031], [9.291381, 3.831917, 1.122983], [7.708156, 1.735697, 1.808968], [9.275935, -0.383587, 2.48207], [7.678483, 4.525055, 3.231574], [9.295976, 2.507349, 3.959524], [7.698658, 0.346331, 4.484518], [7.637306, -1.151456, 15.043075], [7.789102, 3.433928, 13.795826], [6.216673, 1.100955, 13.458774], [7.89726, -1.032679, 12.565238], [6.274153, 3.862027, 11.762708], [7.839182, 1.743643, 11.204993], [6.293985, -0.323332, 10.493498], [7.863961, 4.52696, 9.704104], [6.267561, 2.467688, 9.004245], [7.85307, 0.341985, 8.461545], [6.360965, 5.21953, 7.686919], [7.78511, 3.057691, 6.618604], [6.208061, 0.815754, 6.462138], [9.176795, 5.217611, 5.256994], [3.036055, -1.851608, 14.031186]]}, "relaxed_by_dft_angstrom": {"symbols": ["Mo", "Mo", "Mo", "Mo", "Mo", "Mo", "Mo", "Mo", "Mo", "Mo", "Mo", "Mo", "Mo", "Mo", "Mo", "Mo", "Mo", "Mo", "Mo", "Mo", "Mo", "Mo", "Mo", "Mo", "Mo", "Mo", "Mo", "Mo", "Mo", "Mo", "Mo", "Mo", "Mo", "Mo", "Mo", "Mo", "Mo", "Mo", "Mo", "Mo", "Mo", "Mo", "Mo", "Mo", "Mo", "Mo", "Mo", "Mo", "Mo", "Mo", "Mo", "Mo", "Mo", "Mo", "Mo", "Mo", "Mo", "Mo", "Mo", "Mo", "Mo", "Mo", "Mo", "Mo", "Mo", "Mo", "Mo", "Mo", "Mo", "Mo", "Mo", "Mo", "Mo", "Mo", "Mo", "Mo", "Mo", "Mo", "Mo", "Mo", "Mo", "Mo", "Mo", "Mo", "P"], "cell": [[9.4533, 0.0, 0.0], [0.0, 7.046074, 0.0], [0.0, -3.053299, 20.233088]], "positions": [[3.027249, 3.591098, 15.880919], [1.441742, 1.384393, 16.325378], [3.012537, -0.63106, 16.975576], [1.427176, 4.283687, 17.838957], [2.994444, 2.13427, 18.502566], [1.431757, 0.05797, 19.222341], [2.982503, -2.050057, 19.909319], [1.402577, 5.924012, 0.394156], [2.974597, 3.824858, 1.098514], [1.393392, 1.727053, 1.800699], [2.950223, -0.382622, 2.467907], [1.352223, 4.511329, 3.22716], [2.95901, 2.483621, 3.951089], [1.369785, 0.322468, 4.494635], [0.890694, -1.186175, 14.996951], [1.502668, 3.19696, 13.775581], [9.38632, 1.079132, 13.434825], [1.514371, -1.036032, 12.400927], [9.402373, 3.880462, 11.763583], [1.533703, 1.741853, 11.182927], [9.409476, -0.30669, 10.474242], [1.563682, 4.525972, 9.65558], [9.408305, 2.500628, 8.993191], [1.545901, 0.356105, 8.453317], [0.101471, 5.231922, 7.665449], [1.479083, 3.045307, 6.533086], [9.33447, 0.81378, 6.474841], [2.81492, 5.194771, 5.246612], [6.202639, 3.520818, 15.84814], [4.603914, 1.397095, 16.333005], [6.183787, -0.645486, 17.27718], [4.591009, 4.285026, 17.844859], [6.144024, 2.143487, 18.541965], [4.545364, 0.059877, 19.223698], [6.12941, -2.065168, 19.975603], [4.551743, 5.924853, 0.395747], [6.120136, 3.823159, 1.127778], [4.53737, 1.730823, 1.800712], [6.098862, -0.390481, 2.490294], [4.49979, 4.515141, 3.225642], [6.108648, 2.481767, 3.962469], [4.515273, 0.328975, 4.493553], [5.162926, -1.165665, 15.03537], [4.635113, 3.196361, 13.779822], [3.065406, 0.865893, 14.052241], [4.66535, -1.040541, 12.415836], [3.095368, 3.85024, 11.720569], [4.683834, 1.740324, 11.184822], [3.119732, -0.308262, 10.460549], [4.735244, 4.529045, 9.659703], [3.110224, 2.489148, 8.990717], [4.708675, 0.350367, 8.459075], [3.253873, 5.238325, 7.665827], [4.631277, 3.060729, 6.594911], [3.029873, 0.820725, 6.467709], [5.952756, 5.198102, 5.259935], [9.309856, 3.513084, 15.849094], [7.744063, 1.37805, 16.344153], [9.296398, -0.646929, 17.25721], [7.736025, 4.253491, 17.887293], [9.301719, 2.140315, 18.538869], [7.718731, 0.057312, 19.273833], [9.287688, -2.06543, 19.970414], [7.704165, 5.918728, 0.416404], [9.284377, 3.82301, 1.127994], [7.692002, 1.724178, 1.817905], [9.253504, -0.390718, 2.490139], [7.650531, 4.509075, 3.240546], [9.266158, 2.479005, 3.962195], [7.667803, 0.32079, 4.50437], [7.746486, -1.197022, 15.073252], [7.796262, 3.350032, 13.784936], [6.209507, 1.076461, 13.440447], [7.84344, -1.037297, 12.556729], [6.242363, 3.886315, 11.770011], [7.832882, 1.756897, 11.190253], [6.275735, -0.312075, 10.486776], [7.872008, 4.539147, 9.68882], [6.263568, 2.498142, 9.002393], [7.853453, 0.362563, 8.467412], [6.415219, 5.228398, 7.667015], [7.780345, 3.046757, 6.506182], [6.179378, 0.819964, 6.479357], [9.119577, 5.195082, 5.259817], [3.058592, -1.849652, 14.045148]]}}], "run_times": ["r²SCAN equation of state in the DFT code (1 atoms): 13 s on 16 vCPUs (Intel Xeon).", "vibrations with the learned potential PET-OMat (128 atoms): 84 s on 16 vCPUs (AMD EPYC).", "search for sites, and vibrations, with the learned potential PET-OMat, 4 runs (84 to 128 atoms): 181 to 193 s each on 16 vCPUs (AMD EPYC).", "r²SCAN relaxation, 6 runs (84 to 128 atoms): 46 to 1,045 s each on 16 vCPUs (AMD EPYC, Intel Xeon).", "search for the boundary's structure with the learned potential PET-OMat, 3 runs (84 to 108 atoms): 34 to 50 s each on 16 vCPUs (AMD EPYC).", "r²SCAN relaxation, 3 runs (96 to 97 atoms): 144 to 418 s each on 60 vCPUs (AMD EPYC)."]}